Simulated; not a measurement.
{"material": "Ta in Ti at 850 K", "family": "solutes at the grain boundaries of liners, plugs and other chip metals", "design": {"metal": "Ti", "solute": "Ta", "kelvin": 850}, "subject": "A solute's segregation to high-angle grain boundaries of a metal", "method": "The DFT code: r²SCAN with PAW at 420 eV and Gaussian smearing of 0.2 eV, extrapolated to none, with spin where the host is Co, and a starting spin on solutes that may keep one. One solute lies in a crystal of 96 to 128 atoms, or at one of three high-angle boundaries in a periodic bicrystal of 80 to 112. The learned potential PET-OMat (or PET-MAD, for Ti, and for O and F in Co, Mo and W) picks up to four sites at each, and DFT relaxes them. The boundaries' widths, the harmonic vibrations and the thermal expansion come from such a potential. White and Coghlan's isotherm combines the sites. Each energy is corrected, from DFT's stress, for the strain that the cell would release if the grain could swell or the boundary widen. The boundary's stiffness is the potential's.", "check_against_measurements": {"summary": "No usable free energy of one solute was found measured in any of these metals, so the checks are on others. On fourteen pairs in Cu, Ni, Al, Pt and Nb, the change between two solutes was 0.28 eV off, against 0.46 for predicting no change, and on ten in Fe it was 0.55 against 0.35, mostly since P and S were 1.1 and 0.7 eV too strong, with nearly every large change in the right direction. The measured values were about 0.6 of ours, so the error grows with the strength. Four pairs in hcp metals were checked, which is too few for a verdict. Ca and Y in Mg (−0.37 and −0.25 eV) were near the −0.32 and −0.27 that we derived from single boundaries' profiles (Mouhib 2024, whose own value from the peak is about −0.16, and Robson 2016). Co and Cr in Zr were too strong by 1.2 and 0.5 eV, against tracer diffusion's −0.07 and 0 (Corvalán Moya 2007), and the cause is unchecked. In an as-grown Ru film, which needn't be at equilibrium, one impurity that segregates in our calculation wasn't enriched at the boundaries (Wang and co-workers). Nothing checks the deepest site or the added volume, and the clean boundaries' energies, which the reports print, failed a check against hot metals, by threefold in W and Mo.", "properties": {"free energy of segregation to the boundaries": {"bar": "unchecked", "least_change_taken_as_resolved": "0.7 eV"}}, "failed": {"a clean boundary's energy": "an error in a change of 0.60 in the logarithm, against a bar of 0.30 and 0.50 for predicting no change"}}, "limits": "Three ordered boundaries stand for a polycrystal's. The sites fill independently, so solutes neither attract nor repel one another, beyond their own images 5 to 10 Å away. Whether the solute would dissolve or precipitate isn't tested. A site is set aside if the boundary rebuilds around it and stays so without the solute. In the small cell one grain can slide about 1 Å towards a solute. Such sites are kept, and their number is rough. A solute with no preference comes out near −0.05 eV, since the sites that are counted can make several monolayers. The boundaries in Ti, hcp Co and Au include twins or other boundaries of low energy, since some that are more general rebuild in the potential. r²SCAN in the DFT code gives hcp Co a fault of −75 mJ/m², against a measured 27 (Korner 1983), and magnetises Pd, which is held nonmagnetic here. The causes are unchecked. A solute with spin starts from one state in each cell, and no lower one is sought. In test cells of non-magnetic metals, of which only Cu's had a grain boundary, other starts lowered none by more than 0.13 eV, except Co in Au (0.7 eV). At the twist boundaries of Ti and hcp Co, the k-mesh lacks some of the cell's symmetry along its long axis, which the DFT code may warn of. The effect wasn't measured.", "values": [{"property": "volume that one dissolved atom adds", "value": 1.03, "unit": "Å³"}, {"property": "free energy of segregation to the boundaries", "value": -0.158, "unit": "eV"}, {"property": "segregation energy at the deepest site that was calculated", "value": -0.173, "unit": "eV"}], "free_energy_of_segregation_eV_by_kelvin": {"400": -0.133, "500": -0.136, "600": -0.141, "700": -0.147, "800": -0.154, "900": -0.162}, "report": "Ti is hcp here, with a = 2.935 Å, c = 4.637 Å and a bulk modulus of 118 GPa.\nIn the grain, Ta (in place of one Ti, 12 neighbours at 2.88–2.94 Å and the next at 4.11) changes the volume by +1.03 Å³, or +6% of one Ti atom's. The learned potential PET-MAD relaxed that cell, and r²SCAN relaxed it further.\nThe energy to move one Ta from the grain to each site, without vibrations, so that a negative one attracts it. The learned potential PET-MAD picked and first relaxed these sites, and r²SCAN in the DFT code relaxed them further wherever its forces asked for that. A site's number names a place in that clean boundary, and is the same for every solute in this metal. Its count can take in other sites that are nearly alike.\n  Σ13(31-40) tilt, clean 0.84 J/m² at 0 K:\n    -0.12 eV, counted as 8.2 sites/nm² (in place of one Ti, 0.1 Å from site 1, 3 neighbours at 2.42–2.64 Å and the next at 2.87)\n    -0.11 eV, counted as 6.1 sites/nm² (in place of one Ti, 0.1 Å from site 5, 12 neighbours at 2.42–3.32 Å and the next at 3.67)\n    -0.11 eV, counted as 4.1 sites/nm² (in place of one Ti, 0.0 Å from site 9, 12 neighbours at 2.67–3.27 Å and the next at 3.82)\n  (10-11) twin, clean 0.12 J/m² at 0 K:\n    -0.05 eV, counted as 6.4 sites/nm² (in place of one Ti, 0.0 Å from site 1, with like sites only 2.94 Å apart, 13 neighbours at 2.76–3.11 Å and the next at 4.00)\n    -0.04 eV, counted as 19.3 sites/nm² (in place of one Ti, 0.1 Å from site 5, with like sites only 2.82 Å apart, 12 neighbours at 2.74–3.04 Å and the next at 3.98)\n    -0.02 eV, counted as 32.2 sites/nm² (in place of one Ti, 0.0 Å from site 7, with like sites only 2.94 Å apart, 12 neighbours at 2.84–2.96 Å and the next at 4.05)\n  Σ7(0001) twist, clean 0.39 J/m² at 0 K:\n    -0.17 eV, counted as 23.0 sites/nm² (in place of one Ti, 0.1 Å from site 2, with like sites only 2.93 Å apart, 12 neighbours at 2.74–3.10 Å and the next at 3.89)\n    -0.07 eV, counted as 30.6 sites/nm² (in place of one Ti, 0.0 Å from site 6, with like sites only 2.92 Å apart, 12 neighbours at 2.85–2.95 Å and the next at 4.01)\n    -0.03 eV, counted as 3.8 sites/nm² (in place of one Ti, 0.0 Å from site 7, with like sites only 2.86 Å apart, 12 neighbours at 2.89–2.94 Å and the next at 4.06)\nTo the three boundaries together, at 850 K and a quarter of a monolayer, the free energy of segregation is -0.16 eV. It would be -0.20 without the vibrations and thermal expansion, which are the learned potential's, on the structures that it relaxed.", "cells": [{"cell": "clean grain", "k_mesh": [5, 5, 4], "energy_eV": -240419.26746947475, "stress_GPa": [[-0.0823, -0.0, 0.0], [-0.0, -0.0823, 0.0], [0.0, 0.0, -0.0944]], "total_site_moment_bohr_magnetons": 0.0, "start_made_by": "the ideal lattice", "start_angstrom": {"symbols": ["Ti", "Ti", "Ti", "Ti", "Ti", "Ti", "Ti", "Ti", "Ti", "Ti", "Ti", "Ti", "Ti", "Ti", "Ti", "Ti", "Ti", "Ti", "Ti", "Ti", "Ti", "Ti", "Ti", "Ti", "Ti", "Ti", "Ti", "Ti", "Ti", "Ti", "Ti", "Ti", "Ti", "Ti", "Ti", "Ti", "Ti", "Ti", "Ti", "Ti", "Ti", "Ti", "Ti", "Ti", "Ti", "Ti", "Ti", "Ti", "Ti", "Ti", "Ti", "Ti", "Ti", "Ti", "Ti", "Ti", "Ti", "Ti", "Ti", "Ti", "Ti", "Ti", "Ti", "Ti", "Ti", "Ti", "Ti", "Ti", "Ti", "Ti", "Ti", "Ti", "Ti", "Ti", "Ti", "Ti", "Ti", "Ti", "Ti", "Ti", "Ti", "Ti", "Ti", "Ti", "Ti", "Ti", "Ti", "Ti", "Ti", "Ti", "Ti", "Ti", "Ti", "Ti", "Ti", "Ti"], "cell": [[11.7404, 0.0, 0.0], [-5.8702, 10.167485, 0.0], [0.0, 0.0, 13.9107]], "positions": [[0.0, 0.0, 0.0], [0.0, 1.694581, 2.31845], [0.0, 0.0, 4.6369], [0.0, 1.694581, 6.95535], [0.0, 0.0, 9.2738], [0.0, 1.694581, 11.59225], [-1.46755, 2.541871, 0.0], [-1.46755, 4.236452, 2.31845], [-1.46755, 2.541871, 4.6369], [-1.46755, 4.236452, 6.95535], [-1.46755, 2.541871, 9.2738], [-1.46755, 4.236452, 11.59225], [-2.9351, 5.083742, 0.0], [-2.9351, 6.778323, 2.31845], [-2.9351, 5.083742, 4.6369], [-2.9351, 6.778323, 6.95535], [-2.9351, 5.083742, 9.2738], [-2.9351, 6.778323, 11.59225], [-4.40265, 7.625613, 0.0], [-4.40265, 9.320194, 2.31845], [-4.40265, 7.625613, 4.6369], [-4.40265, 9.320194, 6.95535], [-4.40265, 7.625613, 9.2738], [-4.40265, 9.320194, 11.59225], [2.9351, 0.0, 0.0], [2.9351, 1.694581, 2.31845], [2.9351, 0.0, 4.6369], [2.9351, 1.694581, 6.95535], [2.9351, 0.0, 9.2738], [2.9351, 1.694581, 11.59225], [1.46755, 2.541871, 0.0], [1.46755, 4.236452, 2.31845], [1.46755, 2.541871, 4.6369], [1.46755, 4.236452, 6.95535], [1.46755, 2.541871, 9.2738], [1.46755, 4.236452, 11.59225], [0.0, 5.083742, 0.0], [0.0, 6.778323, 2.31845], [0.0, 5.083742, 4.6369], [0.0, 6.778323, 6.95535], [0.0, 5.083742, 9.2738], [0.0, 6.778323, 11.59225], [-1.46755, 7.625613, 0.0], [-1.46755, 9.320194, 2.31845], [-1.46755, 7.625613, 4.6369], [-1.46755, 9.320194, 6.95535], [-1.46755, 7.625613, 9.2738], [-1.46755, 9.320194, 11.59225], [5.8702, 0.0, 0.0], [5.8702, 1.694581, 2.31845], [5.8702, 0.0, 4.6369], [5.8702, 1.694581, 6.95535], [5.8702, 0.0, 9.2738], [5.8702, 1.694581, 11.59225], [4.40265, 2.541871, 0.0], [4.40265, 4.236452, 2.31845], [4.40265, 2.541871, 4.6369], [4.40265, 4.236452, 6.95535], [4.40265, 2.541871, 9.2738], [4.40265, 4.236452, 11.59225], [2.9351, 5.083742, 0.0], [2.9351, 6.778323, 2.31845], [2.9351, 5.083742, 4.6369], [2.9351, 6.778323, 6.95535], [2.9351, 5.083742, 9.2738], [2.9351, 6.778323, 11.59225], [1.46755, 7.625613, 0.0], [1.46755, 9.320194, 2.31845], [1.46755, 7.625613, 4.6369], [1.46755, 9.320194, 6.95535], [1.46755, 7.625613, 9.2738], [1.46755, 9.320194, 11.59225], [8.8053, 0.0, 0.0], [8.8053, 1.694581, 2.31845], [8.8053, 0.0, 4.6369], [8.8053, 1.694581, 6.95535], [8.8053, 0.0, 9.2738], [8.8053, 1.694581, 11.59225], [7.33775, 2.541871, 0.0], [7.33775, 4.236452, 2.31845], [7.33775, 2.541871, 4.6369], [7.33775, 4.236452, 6.95535], [7.33775, 2.541871, 9.2738], [7.33775, 4.236452, 11.59225], [5.8702, 5.083742, 0.0], [5.8702, 6.778323, 2.31845], [5.8702, 5.083742, 4.6369], [5.8702, 6.778323, 6.95535], [5.8702, 5.083742, 9.2738], [5.8702, 6.778323, 11.59225], [4.40265, 7.625613, 0.0], [4.40265, 9.320194, 2.31845], [4.40265, 7.625613, 4.6369], [4.40265, 9.320194, 6.95535], [4.40265, 7.625613, 9.2738], [4.40265, 9.320194, 11.59225]]}, "relaxed_by_dft_angstrom": {"symbols": ["Ti", "Ti", "Ti", "Ti", "Ti", "Ti", "Ti", "Ti", "Ti", "Ti", "Ti", "Ti", "Ti", "Ti", "Ti", "Ti", "Ti", "Ti", "Ti", "Ti", "Ti", "Ti", "Ti", "Ti", "Ti", "Ti", "Ti", "Ti", "Ti", "Ti", "Ti", "Ti", "Ti", "Ti", "Ti", "Ti", "Ti", "Ti", "Ti", "Ti", "Ti", "Ti", "Ti", "Ti", "Ti", "Ti", "Ti", "Ti", "Ti", "Ti", "Ti", "Ti", "Ti", "Ti", "Ti", "Ti", "Ti", "Ti", "Ti", "Ti", "Ti", "Ti", "Ti", "Ti", "Ti", "Ti", "Ti", "Ti", "Ti", "Ti", "Ti", "Ti", "Ti", "Ti", "Ti", "Ti", "Ti", "Ti", "Ti", "Ti", "Ti", "Ti", "Ti", "Ti", "Ti", "Ti", "Ti", "Ti", "Ti", "Ti", "Ti", "Ti", "Ti", "Ti", "Ti", "Ti"], "cell": [[11.7404, 0.0, 0.0], [-5.8702, 10.167485, 0.0], [0.0, 0.0, 13.9107]], "positions": [[-0.0, -0.0, -0.0], [0.0, 1.694581, 2.31845], [-0.0, -0.0, 4.6369], [0.0, 1.694581, 6.95535], [-0.0, -0.0, 9.2738], [0.0, 1.694581, 11.59225], [-1.46755, 2.541871, -0.0], [-1.46755, 4.236452, 2.31845], [-1.46755, 2.541871, 4.6369], [-1.46755, 4.236452, 6.95535], [-1.46755, 2.541871, 9.2738], [-1.46755, 4.236452, 11.59225], [-2.9351, 5.083742, -0.0], [-2.9351, 6.778323, 2.31845], [-2.9351, 5.083742, 4.6369], [-2.9351, 6.778323, 6.95535], [-2.9351, 5.083742, 9.2738], [-2.9351, 6.778323, 11.59225], [-4.40265, 7.625613, -0.0], [-4.40265, 9.320194, 2.31845], [-4.40265, 7.625613, 4.6369], [-4.40265, 9.320194, 6.95535], [-4.40265, 7.625613, 9.2738], [-4.40265, 9.320194, 11.59225], [2.9351, -0.0, -0.0], [2.9351, 1.694581, 2.31845], [2.9351, -0.0, 4.6369], [2.9351, 1.694581, 6.95535], [2.9351, -0.0, 9.2738], [2.9351, 1.694581, 11.59225], [1.46755, 2.541871, -0.0], [1.46755, 4.236452, 2.31845], [1.46755, 2.541871, 4.6369], [1.46755, 4.236452, 6.95535], [1.46755, 2.541871, 9.2738], [1.46755, 4.236452, 11.59225], [-0.0, 5.083742, -0.0], [-0.0, 6.778323, 2.31845], [-0.0, 5.083742, 4.6369], [-0.0, 6.778323, 6.95535], [-0.0, 5.083742, 9.2738], [-0.0, 6.778323, 11.59225], [-1.46755, 7.625613, -0.0], [-1.46755, 9.320194, 2.31845], [-1.46755, 7.625613, 4.6369], [-1.46755, 9.320194, 6.95535], [-1.46755, 7.625613, 9.2738], [-1.46755, 9.320194, 11.59225], [5.8702, -0.0, -0.0], [5.8702, 1.694581, 2.31845], [5.8702, -0.0, 4.6369], [5.8702, 1.694581, 6.95535], [5.8702, -0.0, 9.2738], [5.8702, 1.694581, 11.59225], [4.40265, 2.541871, -0.0], [4.40265, 4.236452, 2.31845], [4.40265, 2.541871, 4.6369], [4.40265, 4.236452, 6.95535], [4.40265, 2.541871, 9.2738], [4.40265, 4.236452, 11.59225], [2.9351, 5.083742, -0.0], [2.9351, 6.778323, 2.31845], [2.9351, 5.083742, 4.6369], [2.9351, 6.778323, 6.95535], [2.9351, 5.083742, 9.2738], [2.9351, 6.778323, 11.59225], [1.46755, 7.625613, -0.0], [1.46755, 9.320194, 2.31845], [1.46755, 7.625613, 4.6369], [1.46755, 9.320194, 6.95535], [1.46755, 7.625613, 9.2738], [1.46755, 9.320194, 11.59225], [8.8053, -0.0, -0.0], [8.8053, 1.694581, 2.31845], [8.8053, -0.0, 4.6369], [8.8053, 1.694581, 6.95535], [8.8053, -0.0, 9.2738], [8.8053, 1.694581, 11.59225], [7.33775, 2.541871, -0.0], [7.33775, 4.236452, 2.31845], [7.33775, 2.541871, 4.6369], [7.33775, 4.236452, 6.95535], [7.33775, 2.541871, 9.2738], [7.33775, 4.236452, 11.59225], [5.8702, 5.083742, -0.0], [5.8702, 6.778323, 2.31845], [5.8702, 5.083742, 4.6369], [5.8702, 6.778323, 6.95535], [5.8702, 5.083742, 9.2738], [5.8702, 6.778323, 11.59225], [4.40265, 7.625613, -0.0], [4.40265, 9.320194, 2.31845], [4.40265, 7.625613, 4.6369], [4.40265, 9.320194, 6.95535], [4.40265, 7.625613, 9.2738], [4.40265, 9.320194, 11.59225]]}}, {"cell": "grain with one Ta", "site": "in place of one Ti, 12 neighbours at 2.88–2.94 Å and the next at 4.11", "energy_from_the_grain_eV": 0.0, "k_mesh": [5, 5, 4], "energy_eV": -247858.87637242913, "stress_GPa": [[-0.114, -0.0, -0.0], [-0.0, -0.114, -0.0], [-0.0, -0.0, -0.2496]], "total_site_moment_bohr_magnetons": 0.0, "start_made_by": "relaxation in the learned potential PET-MAD", "start_angstrom": {"symbols": ["Ta", "Ti", "Ti", "Ti", "Ti", "Ti", "Ti", "Ti", "Ti", "Ti", "Ti", "Ti", "Ti", "Ti", "Ti", "Ti", "Ti", "Ti", "Ti", "Ti", "Ti", "Ti", "Ti", "Ti", "Ti", "Ti", "Ti", "Ti", "Ti", "Ti", "Ti", "Ti", "Ti", "Ti", "Ti", "Ti", "Ti", "Ti", "Ti", "Ti", "Ti", "Ti", "Ti", "Ti", "Ti", "Ti", "Ti", "Ti", "Ti", "Ti", "Ti", "Ti", "Ti", "Ti", "Ti", "Ti", "Ti", "Ti", "Ti", "Ti", "Ti", "Ti", "Ti", "Ti", "Ti", "Ti", "Ti", "Ti", "Ti", "Ti", "Ti", "Ti", "Ti", "Ti", "Ti", "Ti", "Ti", "Ti", "Ti", "Ti", "Ti", "Ti", "Ti", "Ti", "Ti", "Ti", "Ti", "Ti", "Ti", "Ti", "Ti", "Ti", "Ti", "Ti", "Ti", "Ti"], "cell": [[11.7404, 0.0, 0.0], [-5.8702, 10.167485, 0.0], [0.0, 0.0, 13.9107]], "positions": [[0.000944, 0.003896, 0.004883], [0.000944, 1.693222, 2.332983], [0.000944, 0.003896, 4.657986], [0.000944, 1.704051, 6.960233], [0.000944, 0.003896, 9.262481], [0.000944, 1.693222, 11.587483], [-1.459287, 2.540573, 0.004883], [-1.465245, 4.239099, 2.322674], [-1.467808, 2.546424, 4.643172], [-1.467798, 4.241179, 6.960233], [-1.467808, 2.546424, 9.277294], [-1.465245, 4.239099, 11.597792], [-2.934306, 5.087552, 0.004883], [-2.934557, 6.784022, 2.322674], [-2.933518, 5.088007, 4.641033], [-2.934032, 6.780772, 6.960233], [-2.933518, 5.088007, 9.279433], [-2.934557, 6.784022, 11.597792], [-4.402545, 7.638446, 0.004883], [-4.406257, 9.326718, 2.332983], [-4.401738, 7.628141, 4.643172], [-4.396879, 9.321304, 6.960233], [-4.401738, 7.628141, 9.277294], [-4.406257, 9.326718, 11.587483], [2.927886, 0.000154, 0.004883], [2.946897, 1.704743, 2.327151], [2.937213, 0.004608, 4.643172], [2.933569, 1.697048, 6.960233], [2.937213, 0.004608, 9.277294], [2.946897, 1.704743, 11.593315], [1.461175, 2.540573, 0.004883], [1.467133, 4.239099, 2.322674], [1.469696, 2.546424, 4.643172], [1.469686, 4.241179, 6.960233], [1.469696, 2.546424, 9.277294], [1.467133, 4.239099, 11.597792], [0.000944, 5.089137, 0.004883], [0.000944, 6.782219, 2.324006], [0.000944, 5.086111, 4.641972], [0.000944, 6.782219, 6.960233], [0.000944, 5.086111, 9.278494], [0.000944, 6.782219, 11.596461], [-1.465308, 7.62876, 0.004883], [-1.468368, 9.323537, 2.322674], [-1.467929, 7.630273, 4.641972], [-1.46529, 9.324707, 6.960233], [-1.467929, 7.630273, 9.278494], [-1.468368, 9.323537, 11.597792], [5.871144, 0.004069, 0.004883], [5.871144, 1.70013, 2.324807], [5.871144, 0.003159, 4.641033], [5.871144, 1.696858, 6.960233], [5.871144, 0.003159, 9.279433], [5.871144, 1.70013, 11.59566], [4.40195, 2.544818, 0.004883], [4.405025, 4.239522, 2.324807], [4.40456, 2.546325, 4.644884], [4.402192, 4.241157, 6.960233], [4.40456, 2.546325, 9.275582], [4.405025, 4.239522, 11.59566], [2.936194, 5.087552, 0.004883], [2.936445, 6.784022, 2.322674], [2.935406, 5.088007, 4.641033], [2.93592, 6.780772, 6.960233], [2.935406, 5.088007, 9.279433], [2.936445, 6.784022, 11.597792], [1.467196, 7.62876, 0.004883], [1.470256, 9.323537, 2.322674], [1.469817, 7.630273, 4.641972], [1.467178, 9.324707, 6.960233], [1.469817, 7.630273, 9.278494], [1.470256, 9.323537, 11.597792], [8.814402, 0.000154, 0.004883], [8.795392, 1.704743, 2.327151], [8.805075, 0.004608, 4.643172], [8.808719, 1.697048, 6.960233], [8.805075, 0.004608, 9.277294], [8.795392, 1.704743, 11.593315], [7.340338, 2.544818, 0.004883], [7.337263, 4.239522, 2.324807], [7.337728, 2.546325, 4.644884], [7.340096, 4.241157, 6.960233], [7.337728, 2.546325, 9.275582], [7.337263, 4.239522, 11.59566], [5.871144, 5.089537, 0.004883], [5.871144, 6.769688, 2.327151], [5.871144, 5.086523, 4.644884], [5.871144, 6.785077, 6.960233], [5.871144, 5.086523, 9.275582], [5.871144, 6.769688, 11.593315], [4.404433, 7.638446, 0.004883], [4.408145, 9.326718, 2.332983], [4.403626, 7.628141, 4.643172], [4.398767, 9.321304, 6.960233], [4.403626, 7.628141, 9.277294], [4.408145, 9.326718, 11.587483]]}, "relaxed_by_dft_angstrom": {"symbols": ["Ta", "Ti", "Ti", "Ti", "Ti", "Ti", "Ti", "Ti", "Ti", "Ti", "Ti", "Ti", "Ti", "Ti", "Ti", "Ti", "Ti", "Ti", "Ti", "Ti", "Ti", "Ti", "Ti", "Ti", "Ti", "Ti", "Ti", "Ti", "Ti", "Ti", "Ti", "Ti", "Ti", "Ti", "Ti", "Ti", "Ti", "Ti", "Ti", "Ti", "Ti", "Ti", "Ti", "Ti", "Ti", "Ti", "Ti", "Ti", "Ti", "Ti", "Ti", "Ti", "Ti", "Ti", "Ti", "Ti", "Ti", "Ti", "Ti", "Ti", "Ti", "Ti", "Ti", "Ti", "Ti", "Ti", "Ti", "Ti", "Ti", "Ti", "Ti", "Ti", "Ti", "Ti", "Ti", "Ti", "Ti", "Ti", "Ti", "Ti", "Ti", "Ti", "Ti", "Ti", "Ti", "Ti", "Ti", "Ti", "Ti", "Ti", "Ti", "Ti", "Ti", "Ti", "Ti", "Ti"], "cell": [[11.7404, 0.0, 0.0], [-5.8702, 10.167485, 0.0], [0.0, 0.0, 13.9107]], "positions": [[0.000944, 0.003896, 0.004883], [0.000944, 1.694804, 2.341748], [0.000944, 0.003896, 4.660199], [0.000944, 1.707962, 6.960233], [0.000944, 0.003896, 9.260267], [0.000944, 1.694804, 11.578718], [-1.46059, 2.550056, 0.004883], [-1.466561, 4.241384, 2.322814], [-1.471943, 2.548411, 4.643298], [-1.468297, 4.241018, 6.960233], [-1.471943, 2.548411, 9.277168], [-1.466561, 4.241384, 11.597653], [-2.935057, 5.087118, 0.004883], [-2.933236, 6.781741, 2.322814], [-2.933404, 5.088073, 4.639962], [-2.934421, 6.78042, 6.960233], [-2.933404, 5.088073, 9.280504], [-2.933236, 6.781741, 11.597653], [-4.394984, 7.632575, 0.004883], [-4.404887, 9.325927, 2.341748], [-4.402085, 7.623566, 4.643298], [-4.393492, 9.319348, 6.960233], [-4.402085, 7.623566, 9.277168], [-4.404887, 9.325927, 11.578718], [2.93675, -0.003458, 0.004883], [2.93652, 1.698751, 2.321058], [2.941002, 0.007196, 4.643298], [2.933316, 1.696902, 6.960233], [2.941002, 0.007196, 9.277168], [2.93652, 1.698751, 11.599408], [1.462478, 2.550056, 0.004883], [1.468449, 4.241384, 2.322814], [1.473831, 2.548411, 4.643298], [1.470185, 4.241018, 6.960233], [1.473831, 2.548411, 9.277168], [1.468449, 4.241384, 11.597653], [0.000944, 5.090178, 0.004883], [0.000944, 6.782219, 2.326877], [0.000944, 5.086124, 4.642792], [0.000944, 6.782219, 6.960233], [0.000944, 5.086124, 9.277674], [0.000944, 6.782219, 11.593589], [-1.464407, 7.62824, 0.004883], [-1.465731, 9.323533, 2.322814], [-1.467918, 7.630267, 4.642792], [-1.46518, 9.32522, 6.960233], [-1.467918, 7.630267, 9.277674], [-1.465731, 9.323533, 11.597653], [5.871144, 0.004937, 0.004883], [5.871144, 1.698511, 2.323105], [5.871144, 0.003027, 4.639962], [5.871144, 1.697295, 6.960233], [5.871144, 0.003027, 9.280504], [5.871144, 1.698511, 11.597361], [4.403089, 2.545476, 0.004883], [4.403624, 4.240331, 2.323105], [4.404246, 2.546144, 4.642772], [4.402571, 4.240939, 6.960233], [4.404246, 2.546144, 9.277694], [4.403624, 4.240331, 11.597361], [2.936945, 5.087118, 0.004883], [2.935124, 6.781741, 2.322814], [2.935292, 5.088073, 4.639962], [2.936309, 6.78042, 6.960233], [2.935292, 5.088073, 9.280504], [2.935124, 6.781741, 11.597653], [1.466295, 7.62824, 0.004883], [1.46762, 9.323533, 2.322814], [1.469806, 7.630267, 4.642792], [1.467068, 9.32522, 6.960233], [1.469806, 7.630267, 9.277674], [1.46762, 9.323533, 11.597653], [8.805538, -0.003458, 0.004883], [8.805768, 1.698751, 2.321058], [8.801286, 0.007196, 4.643298], [8.808972, 1.696902, 6.960233], [8.801286, 0.007196, 9.277168], [8.805768, 1.698751, 11.599408], [7.339199, 2.545476, 0.004883], [7.338664, 4.240331, 2.323105], [7.338042, 2.546144, 4.642772], [7.339717, 4.240939, 6.960233], [7.338042, 2.546144, 9.277694], [7.338664, 4.240331, 11.597361], [5.871144, 5.088221, 0.004883], [5.871144, 6.78167, 2.321058], [5.871144, 5.086885, 4.642772], [5.871144, 6.785369, 6.960233], [5.871144, 5.086885, 9.277694], [5.871144, 6.78167, 11.599408], [4.396872, 7.632575, 0.004883], [4.406775, 9.325927, 2.341748], [4.403973, 7.623566, 4.643298], [4.39538, 9.319348, 6.960233], [4.403973, 7.623566, 9.277168], [4.406775, 9.325927, 11.578718]]}}, {"cell": "clean Σ13(31-40) tilt boundary", "k_mesh": [4, 3, 2], "energy_eV": -280478.9120762817, "stress_GPa": [[-3.136, -0.0759, -0.1435], [-0.0759, -0.3206, -0.0244], [-0.1435, -0.0244, -0.8672]], "total_site_moment_bohr_magnetons": 0.0, "start_made_by": "relaxation in the learned potential PET-MAD", "start_angstrom": {"symbols": ["Ti", "Ti", "Ti", "Ti", "Ti", "Ti", "Ti", "Ti", "Ti", "Ti", "Ti", "Ti", "Ti", "Ti", "Ti", "Ti", "Ti", "Ti", "Ti", "Ti", "Ti", "Ti", "Ti", "Ti", "Ti", "Ti", "Ti", "Ti", "Ti", "Ti", "Ti", "Ti", "Ti", "Ti", "Ti", "Ti", "Ti", "Ti", "Ti", "Ti", "Ti", "Ti", "Ti", "Ti", "Ti", "Ti", "Ti", "Ti", "Ti", "Ti", "Ti", "Ti", "Ti", "Ti", "Ti", "Ti", "Ti", "Ti", "Ti", "Ti", "Ti", "Ti", "Ti", "Ti", "Ti", "Ti", "Ti", "Ti", "Ti", "Ti", "Ti", "Ti", "Ti", "Ti", "Ti", "Ti", "Ti", "Ti", "Ti", "Ti", "Ti", "Ti", "Ti", "Ti", "Ti", "Ti", "Ti", "Ti", "Ti", "Ti", "Ti", "Ti", "Ti", "Ti", "Ti", "Ti", "Ti", "Ti", "Ti", "Ti", "Ti", "Ti", "Ti", "Ti", "Ti", "Ti", "Ti", "Ti", "Ti", "Ti", "Ti", "Ti"], "cell": [[9.2738, 0.0, 0.0], [0.0, 10.582654, 0.0], [2.086605, -4.938572, 19.524311]], "positions": [[8.28454, 0.054344, 15.128377], [10.50137, 6.194177, 14.885966], [7.538523, 2.852863, 15.818952], [10.363365, -1.494287, 15.483573], [8.005874, 5.680644, 16.382661], [10.213457, 1.228113, 16.4364], [7.984972, -2.030272, 17.153544], [10.044853, 4.093215, 16.814181], [7.900077, 0.761094, 18.014877], [10.309619, -3.689929, 17.655989], [7.80404, 3.67524, 18.53224], [10.24223, -0.876169, 18.376243], [7.956606, -4.107916, 19.294708], [10.191912, 2.090138, 19.084585], [1.199149, 3.616692, 0.462917], [3.434455, 9.814746, 0.252795], [1.148831, 6.582999, 1.17126], [3.587021, 2.03159, 1.015263], [1.081442, 9.396759, 1.891513], [3.490984, 4.945736, 1.532626], [1.346208, 1.613615, 2.733321], [3.40609, 7.737102, 2.393959], [1.177604, 4.478717, 3.111103], [3.385187, 0.026186, 3.164842], [1.027696, 7.201117, 4.06393], [3.852539, 2.853967, 3.72855], [0.889691, -0.487348, 4.661536], [3.106521, 5.652486, 4.419126], [9.22433, 2.667513, 14.161333], [3.19349, -2.632634, 14.402546], [8.777668, 5.357126, 13.477312], [1.925109, 0.89383, 13.749151], [9.54044, -2.452385, 12.815077], [2.073404, 3.833525, 13.125368], [9.078475, 0.382243, 12.218897], [2.203842, 6.518549, 12.106542], [9.113709, 3.333952, 11.418415], [2.378839, -1.214925, 11.834881], [9.151986, 6.068601, 10.530876], [2.144233, 1.670867, 11.042547], [9.231581, -1.655996, 10.125378], [2.240914, 4.457767, 10.149531], [9.150147, 1.249063, 9.397972], [2.15948, 7.362826, 9.422124], [9.246828, 4.035963, 8.504955], [2.239075, -0.361771, 9.016626], [9.012222, 6.921755, 7.712621], [2.277352, 2.372878, 8.129088], [9.187219, -0.811719, 7.44096], [2.312587, 5.324586, 7.328606], [9.317657, 1.873305, 6.422135], [1.850622, 8.159215, 6.732426], [9.465952, 4.813, 5.798351], [2.613393, 0.349703, 6.07019], [8.197571, 8.339464, 5.144956], [2.166732, 3.039317, 5.38617], [3.64764, 0.054344, 15.128377], [5.86447, 6.194177, 14.885966], [2.901623, 2.852863, 15.818952], [5.726465, -1.494287, 15.483573], [3.368974, 5.680644, 16.382661], [5.576557, 1.228113, 16.4364], [3.348072, -2.030272, 17.153544], [5.407953, 4.093215, 16.814181], [3.263177, 0.761094, 18.014877], [5.672719, -3.689929, 17.655989], [3.16714, 3.67524, 18.53224], [5.60533, -0.876169, 18.376243], [3.319706, -4.107916, 19.294708], [5.555012, 2.090138, 19.084585], [5.836049, 3.616692, 0.462917], [8.071355, 9.814746, 0.252795], [5.785731, 6.582999, 1.17126], [8.223921, 2.03159, 1.015263], [5.718342, 9.396759, 1.891513], [8.127884, 4.945736, 1.532626], [5.983108, 1.613615, 2.733321], [8.04299, 7.737102, 2.393959], [5.814504, 4.478717, 3.111103], [8.022087, 0.026186, 3.164842], [5.664596, 7.201117, 4.06393], [8.489439, 2.853967, 3.72855], [5.526591, -0.487348, 4.661536], [7.743421, 5.652486, 4.419126], [4.58743, 2.667513, 14.161333], [7.83039, -2.632634, 14.402546], [4.140768, 5.357126, 13.477312], [6.562009, 0.89383, 13.749151], [4.90354, -2.452385, 12.815077], [6.710304, 3.833525, 13.125368], [4.441575, 0.382243, 12.218897], [6.840742, 6.518549, 12.106542], [4.476809, 3.333952, 11.418415], [7.015739, -1.214925, 11.834881], [4.515086, 6.068601, 10.530876], [6.781133, 1.670867, 11.042547], [4.594681, -1.655996, 10.125378], [6.877814, 4.457767, 10.149531], [4.513247, 1.249063, 9.397972], [6.79638, 7.362826, 9.422124], [4.609928, 4.035963, 8.504955], [6.875975, -0.361771, 9.016626], [4.375322, 6.921755, 7.712621], [6.914252, 2.372878, 8.129088], [4.550319, -0.811719, 7.44096], [6.949487, 5.324586, 7.328606], [4.680757, 1.873305, 6.422135], [6.487522, 8.159215, 6.732426], [4.829052, 4.813, 5.798351], [7.250293, 0.349703, 6.07019], [3.560671, 8.339464, 5.144956], [6.803632, 3.039317, 5.38617]]}, "relaxed_by_dft_angstrom": {"symbols": ["Ti", "Ti", "Ti", "Ti", "Ti", "Ti", "Ti", "Ti", "Ti", "Ti", "Ti", "Ti", "Ti", "Ti", "Ti", "Ti", "Ti", "Ti", "Ti", "Ti", "Ti", "Ti", "Ti", "Ti", "Ti", "Ti", "Ti", "Ti", "Ti", "Ti", "Ti", "Ti", "Ti", "Ti", "Ti", "Ti", "Ti", "Ti", "Ti", "Ti", "Ti", "Ti", "Ti", "Ti", "Ti", "Ti", "Ti", "Ti", "Ti", "Ti", "Ti", "Ti", "Ti", "Ti", "Ti", "Ti", "Ti", "Ti", "Ti", "Ti", "Ti", "Ti", "Ti", "Ti", "Ti", "Ti", "Ti", "Ti", "Ti", "Ti", "Ti", "Ti", "Ti", "Ti", "Ti", "Ti", "Ti", "Ti", "Ti", "Ti", "Ti", "Ti", "Ti", "Ti", "Ti", "Ti", "Ti", "Ti", "Ti", "Ti", "Ti", "Ti", "Ti", "Ti", "Ti", "Ti", "Ti", "Ti", "Ti", "Ti", "Ti", "Ti", "Ti", "Ti", "Ti", "Ti", "Ti", "Ti", "Ti", "Ti", "Ti", "Ti"], "cell": [[9.2738, 0.0, 0.0], [0.0, 10.582654, 0.0], [2.086605, -4.938572, 19.524311]], "positions": [[8.266245, -0.003844, 15.125327], [10.488684, 6.119645, 14.911225], [7.601742, 2.863128, 15.837667], [10.343627, -1.551484, 15.533203], [7.991599, 5.681297, 16.443662], [10.244124, 1.194685, 16.413109], [7.950306, -2.040427, 17.19225], [10.093816, 4.073308, 16.882448], [7.910004, 0.767075, 17.980974], [10.285554, -3.683872, 17.661337], [7.833141, 3.657098, 18.557568], [10.222191, -0.878294, 18.394464], [7.947344, -4.088056, 19.29952], [10.214422, 2.043683, 19.083473], [1.176639, 3.663147, 0.464029], [3.443718, 9.794886, 0.247982], [1.16887, 6.585124, 1.153038], [3.55792, 2.049732, 0.989935], [1.105507, 9.390702, 1.886165], [3.481057, 4.939755, 1.566528], [1.297245, 1.633522, 2.665054], [3.440755, 7.747257, 2.355253], [1.146937, 4.512145, 3.134393], [3.399462, 0.025533, 3.103841], [1.047434, 7.258314, 4.0143], [3.789319, 2.843702, 3.709835], [0.902377, -0.412815, 4.636277], [3.124816, 5.710673, 4.422176], [9.23041, 2.62554, 14.116963], [3.206888, -2.692462, 14.452464], [8.82481, 5.311663, 13.444288], [1.936064, 0.812288, 13.72427], [9.512648, -2.419723, 12.813399], [2.11737, 3.764682, 13.100728], [9.10428, 0.410212, 12.159538], [2.169004, 6.491472, 12.125931], [9.143169, 3.333716, 11.389454], [2.366476, -1.235673, 11.780823], [9.128286, 6.096689, 10.534258], [2.159727, 1.670412, 11.020416], [9.245279, -1.649528, 10.119512], [2.241889, 4.450624, 10.15898], [9.149172, 1.256206, 9.388523], [2.145783, 7.356358, 9.427991], [9.231334, 4.036418, 8.527087], [2.262776, -0.389859, 9.013244], [9.024585, 6.942502, 7.76668], [2.247892, 2.373114, 8.158049], [9.222057, -0.784643, 7.421572], [2.286781, 5.296618, 7.387965], [9.273691, 1.942148, 6.446775], [1.878413, 8.126553, 6.734103], [9.454997, 4.894541, 5.823233], [2.566251, 0.395167, 6.103214], [8.184173, 8.399292, 5.095038], [2.160651, 3.08129, 5.43054], [3.629345, -0.003844, 15.125327], [5.851784, 6.119645, 14.911225], [2.964842, 2.863128, 15.837667], [5.706727, -1.551484, 15.533203], [3.354699, 5.681297, 16.443662], [5.607224, 1.194685, 16.413109], [3.313406, -2.040427, 17.19225], [5.456916, 4.073308, 16.882448], [3.273104, 0.767075, 17.980974], [5.648654, -3.683872, 17.661337], [3.196241, 3.657098, 18.557568], [5.585291, -0.878294, 18.394464], [3.310444, -4.088056, 19.29952], [5.577522, 2.043683, 19.083473], [5.813539, 3.663147, 0.464029], [8.080618, 9.794886, 0.247982], [5.80577, 6.585124, 1.153038], [8.19482, 2.049732, 0.989935], [5.742407, 9.390702, 1.886165], [8.117957, 4.939755, 1.566528], [5.934145, 1.633522, 2.665054], [8.077655, 7.747257, 2.355253], [5.783837, 4.512145, 3.134393], [8.036362, 0.025533, 3.103841], [5.684334, 7.258314, 4.0143], [8.426219, 2.843702, 3.709835], [5.539277, -0.412815, 4.636277], [7.761716, 5.710673, 4.422176], [4.59351, 2.62554, 14.116963], [7.843788, -2.692462, 14.452464], [4.18791, 5.311663, 13.444288], [6.572964, 0.812288, 13.72427], [4.875748, -2.419723, 12.813399], [6.75427, 3.764682, 13.100728], [4.46738, 0.410212, 12.159538], [6.805904, 6.491472, 12.125931], [4.506269, 3.333716, 11.389454], [7.003376, -1.235673, 11.780823], [4.491386, 6.096689, 10.534258], [6.796627, 1.670412, 11.020416], [4.608379, -1.649528, 10.119512], [6.878789, 4.450624, 10.15898], [4.512272, 1.256206, 9.388523], [6.782683, 7.356358, 9.427991], [4.594434, 4.036418, 8.527087], [6.899676, -0.389859, 9.013244], [4.387685, 6.942502, 7.76668], [6.884792, 2.373114, 8.158049], [4.585157, -0.784643, 7.421572], [6.923681, 5.296618, 7.387965], [4.636791, 1.942148, 6.446775], [6.515313, 8.126553, 6.734103], [4.818097, 4.894541, 5.823233], [7.203151, 0.395167, 6.103214], [3.547273, 8.399292, 5.095038], [6.797551, 3.08129, 5.43054]]}}, {"cell": "Σ13(31-40) tilt boundary with one Ta", "site": "in place of one Ti, 0.1 Å from site 1, 3 neighbours at 2.42–2.64 Å and the next at 2.87", "energy_from_the_grain_eV": -0.12, "k_mesh": [4, 3, 2], "energy_eV": -287918.63949104876, "stress_GPa": [[-3.2271, -0.0725, -0.1274], [-0.0725, -0.3591, -0.0344], [-0.1274, -0.0344, -1.0396]], "total_site_moment_bohr_magnetons": 0.0, "start_made_by": "relaxation in the learned potential PET-MAD", "start_angstrom": {"symbols": ["Ti", "Ti", "Ti", "Ti", "Ti", "Ti", "Ti", "Ti", "Ti", "Ti", "Ti", "Ti", "Ti", "Ti", "Ti", "Ti", "Ti", "Ti", "Ti", "Ti", "Ti", "Ti", "Ti", "Ti", "Ti", "Ti", "Ti", "Ti", "Ti", "Ti", "Ti", "Ti", "Ti", "Ti", "Ti", "Ti", "Ti", "Ti", "Ti", "Ti", "Ti", "Ti", "Ti", "Ti", "Ti", "Ti", "Ti", "Ti", "Ti", "Ti", "Ti", "Ti", "Ti", "Ti", "Ti", "Ti", "Ti", "Ti", "Ti", "Ti", "Ti", "Ti", "Ti", "Ti", "Ti", "Ti", "Ti", "Ti", "Ti", "Ti", "Ti", "Ti", "Ti", "Ti", "Ti", "Ti", "Ti", "Ti", "Ti", "Ti", "Ti", "Ti", "Ti", "Ti", "Ti", "Ti", "Ti", "Ti", "Ta", "Ti", "Ti", "Ti", "Ti", "Ti", "Ti", "Ti", "Ti", "Ti", "Ti", "Ti", "Ti", "Ti", "Ti", "Ti", "Ti", "Ti", "Ti", "Ti", "Ti", "Ti", "Ti", "Ti"], "cell": [[9.2738, 0.0, 0.0], [0.0, 10.582654, 0.0], [2.086605, -4.938572, 19.524311]], "positions": [[8.267043, 0.013645, 15.134624], [10.471282, 6.104178, 14.918306], [7.603932, 2.872058, 15.843005], [10.315706, -1.535781, 15.568243], [7.986633, 5.695918, 16.460032], [10.239545, 1.209588, 16.426801], [7.938052, -2.039592, 17.20239], [10.091477, 4.081861, 16.900553], [7.905459, 0.774417, 17.983496], [10.289417, -3.667146, 17.658268], [7.830467, 3.657608, 18.567287], [10.211096, -0.86959, 18.415404], [7.949967, -4.081577, 19.300767], [10.212556, 2.051515, 19.094103], [1.174777, 3.672222, 0.477439], [3.446348, 9.801363, 0.250464], [1.168606, 6.587448, 1.161604], [3.556865, 2.052579, 0.995244], [1.107989, 9.394118, 1.891269], [3.480568, 4.946695, 1.577459], [1.300828, 1.638727, 2.675635], [3.442992, 7.75426, 2.359441], [1.149178, 4.516108, 3.1438], [3.403614, 0.032602, 3.109167], [1.051114, 7.261112, 4.019543], [3.794785, 2.847707, 3.712441], [0.905847, -0.411492, 4.639973], [3.133656, 5.716007, 4.425371], [9.234592, 2.634384, 14.122015], [3.156935, -2.70577, 14.502809], [8.821313, 5.312172, 13.459577], [1.931698, 0.824602, 13.739445], [9.523153, -2.416123, 12.837081], [2.119669, 3.774139, 13.096243], [9.121574, 0.421172, 12.166872], [2.180904, 6.508479, 12.125964], [9.148178, 3.348665, 11.390993], [2.379905, -1.233863, 11.809806], [9.143271, 6.095314, 10.529724], [2.165946, 1.675336, 11.028599], [9.266147, -1.653259, 10.127396], [2.248357, 4.453297, 10.162526], [9.154309, 1.253921, 9.398075], [2.137351, 7.345822, 9.407839], [9.237442, 4.034952, 8.530319], [2.272365, -0.390018, 9.027535], [9.022548, 6.945187, 7.757841], [2.250927, 2.367313, 8.162474], [9.23808, -0.78392, 7.427669], [2.289138, 5.29387, 7.384675], [9.275905, 1.939143, 6.449941], [1.882785, 8.127479, 6.732651], [9.45676, 4.892117, 5.826394], [2.56841, 0.396497, 6.107731], [8.187565, 8.406787, 5.09508], [2.163566, 3.081587, 5.434543], [3.628428, 0.002223, 15.114331], [5.854332, 6.128175, 14.907359], [2.964555, 2.871179, 15.837864], [5.691581, -1.546362, 15.546882], [3.350725, 5.683008, 16.458015], [5.600382, 1.202743, 16.416725], [3.302373, -2.019092, 17.227047], [5.457216, 4.080551, 16.888512], [3.268311, 0.77398, 17.986469], [5.642608, -3.673933, 17.668285], [3.196368, 3.656985, 18.565566], [5.583363, -0.868798, 18.408127], [3.309755, -4.085425, 19.31091], [5.575674, 2.048119, 19.087661], [5.809372, 3.669081, 0.475458], [8.08321, 9.801102, 0.249843], [5.803947, 6.586723, 1.160442], [8.194113, 2.056161, 0.997754], [5.745559, 9.397377, 1.890669], [8.11664, 4.947986, 1.579331], [5.937027, 1.638042, 2.673713], [8.078672, 7.754526, 2.361182], [5.785761, 4.515714, 3.143546], [8.041057, 0.033631, 3.108351], [5.688077, 7.261882, 4.018488], [8.431672, 2.847701, 3.713903], [5.542237, -0.411106, 4.639535], [7.769433, 5.717181, 4.428063], [4.589166, 2.626232, 14.114625], [7.820447, -2.675364, 14.437901], [4.192782, 5.325566, 13.448585], [6.567991, 0.795829, 13.732995], [4.918245, -2.410437, 12.817275], [6.759632, 3.748412, 13.105976], [4.480788, 0.411559, 12.152847], [6.830697, 6.473957, 12.116836], [4.512355, 3.335799, 11.388354], [7.03222, -1.216741, 11.757852], [4.498516, 6.095654, 10.534671], [6.808245, 1.677938, 11.024899], [4.608303, -1.663944, 10.110661], [6.885493, 4.446153, 10.151312], [4.520316, 1.253561, 9.393766], [6.789059, 7.353447, 9.413186], [4.59574, 4.034322, 8.531422], [6.912039, -0.392164, 9.008346], [4.386887, 6.942216, 7.765172], [6.888915, 2.373278, 8.156238], [4.589976, -0.783656, 7.426797], [6.925952, 5.294931, 7.388743], [4.638806, 1.94044, 6.447988], [6.515809, 8.127035, 6.732484], [4.821418, 4.89347, 5.826631], [7.20671, 0.396081, 6.106551], [3.550287, 8.404713, 5.095241], [6.80066, 3.081002, 5.431888]]}, "relaxed_by_dft_angstrom": {"symbols": ["Ti", "Ti", "Ti", "Ti", "Ti", "Ti", "Ti", "Ti", "Ti", "Ti", "Ti", "Ti", "Ti", "Ti", "Ti", "Ti", "Ti", "Ti", "Ti", "Ti", "Ti", "Ti", "Ti", "Ti", "Ti", "Ti", "Ti", "Ti", "Ti", "Ti", "Ti", "Ti", "Ti", "Ti", "Ti", "Ti", "Ti", "Ti", "Ti", "Ti", "Ti", "Ti", "Ti", "Ti", "Ti", "Ti", "Ti", "Ti", "Ti", "Ti", "Ti", "Ti", "Ti", "Ti", "Ti", "Ti", "Ti", "Ti", "Ti", "Ti", "Ti", "Ti", "Ti", "Ti", "Ti", "Ti", "Ti", "Ti", "Ti", "Ti", "Ti", "Ti", "Ti", "Ti", "Ti", "Ti", "Ti", "Ti", "Ti", "Ti", "Ti", "Ti", "Ti", "Ti", "Ti", "Ti", "Ti", "Ti", "Ta", "Ti", "Ti", "Ti", "Ti", "Ti", "Ti", "Ti", "Ti", "Ti", "Ti", "Ti", "Ti", "Ti", "Ti", "Ti", "Ti", "Ti", "Ti", "Ti", "Ti", "Ti", "Ti", "Ti"], "cell": [[9.2738, 0.0, 0.0], [0.0, 10.582654, 0.0], [2.086605, -4.938572, 19.524311]], "positions": [[8.265921, 0.003088, 15.126236], [10.467638, 6.126624, 14.919945], [7.608835, 2.865615, 15.842328], [10.327203, -1.53059, 15.574111], [7.985771, 5.686389, 16.457854], [10.233745, 1.209164, 16.422633], [7.947718, -2.043915, 17.209413], [10.098552, 4.082143, 16.894026], [7.904691, 0.763397, 17.985473], [10.287904, -3.678487, 17.665258], [7.833662, 3.655624, 18.563375], [10.218378, -0.874923, 18.413286], [7.950728, -4.088088, 19.311618], [10.215383, 2.047722, 19.088813], [1.17444, 3.666638, 0.47566], [3.444876, 9.795032, 0.256974], [1.168088, 6.585397, 1.155225], [3.553121, 2.048073, 1.00093], [1.10636, 9.390581, 1.894159], [3.481773, 4.943433, 1.577584], [1.294819, 1.635508, 2.675193], [3.439241, 7.747127, 2.360326], [1.147168, 4.515392, 3.138672], [3.399012, 0.029541, 3.112423], [1.043843, 7.258223, 4.021973], [3.786127, 2.846624, 3.715105], [0.899721, -0.410405, 4.645141], [3.121995, 5.714661, 4.431587], [9.241439, 2.631614, 14.116306], [3.136069, -2.679301, 14.444168], [8.827054, 5.315234, 13.447878], [1.949262, 0.816172, 13.736459], [9.541619, -2.406892, 12.839353], [2.121731, 3.788214, 13.098861], [9.125683, 0.425514, 12.168888], [2.177944, 6.518001, 12.109142], [9.149099, 3.353312, 11.391318], [2.384582, -1.22854, 11.783789], [9.136733, 6.098975, 10.520197], [2.162881, 1.686398, 11.029154], [9.258659, -1.65243, 10.130552], [2.249446, 4.457522, 10.159392], [9.155565, 1.255944, 9.397624], [2.128464, 7.350735, 9.397037], [9.237091, 4.037008, 8.531656], [2.272511, -0.386243, 9.023826], [9.022663, 6.94481, 7.741742], [2.253164, 2.372635, 8.165875], [9.228527, -0.785553, 7.433779], [2.287459, 5.291087, 7.388711], [9.27602, 1.943104, 6.45282], [1.885281, 8.128692, 6.732306], [9.457996, 4.889117, 5.821684], [2.565204, 0.398828, 6.110135], [8.180284, 8.409236, 5.093299], [2.16079, 3.08171, 5.435033], [3.626755, -0.003727, 15.123218], [5.859816, 6.132953, 14.913861], [2.966249, 2.869578, 15.83789], [5.699675, -1.550388, 15.576521], [3.35921, 5.691123, 16.443969], [5.599881, 1.203653, 16.418425], [3.307963, -2.041768, 17.215178], [5.462137, 4.079386, 16.883817], [3.265935, 0.764341, 17.981095], [5.649953, -3.682728, 17.687273], [3.199994, 3.658499, 18.560146], [5.582427, -0.876057, 18.411137], [3.307204, -4.090239, 19.30853], [5.576574, 2.043521, 19.087722], [5.808557, 3.662652, 0.476277], [8.081344, 9.793084, 0.257304], [5.80475, 6.585806, 1.155876], [8.193914, 2.054005, 0.999549], [5.742658, 9.389361, 1.89657], [8.117364, 4.944099, 1.57554], [5.932621, 1.636279, 2.672599], [8.077079, 7.747218, 2.3607], [5.784785, 4.515525, 3.140953], [8.036892, 0.029623, 3.107896], [5.68058, 7.256889, 4.01926], [8.423644, 2.844354, 3.715756], [5.538209, -0.409401, 4.643192], [7.759664, 5.714187, 4.431721], [4.589234, 2.63004, 14.117068], [7.830963, -2.688858, 14.456934], [4.199961, 5.335257, 13.435561], [6.567462, 0.796381, 13.732202], [4.958283, -2.392515, 12.874547], [6.756649, 3.759374, 13.11163], [4.484795, 0.427649, 12.14661], [6.843066, 6.510849, 12.097282], [4.514272, 3.337567, 11.390074], [7.031205, -1.218171, 11.776353], [4.488549, 6.110027, 10.536107], [6.812448, 1.686824, 11.023415], [4.605354, -1.687872, 10.118781], [6.881128, 4.453587, 10.158759], [4.520282, 1.255674, 9.399565], [6.786824, 7.347342, 9.402077], [4.60101, 4.036732, 8.528307], [6.904441, -0.391297, 9.018348], [4.385659, 6.939638, 7.760019], [6.888548, 2.371408, 8.161729], [4.589558, -0.779584, 7.42816], [6.926729, 5.290965, 7.381813], [4.639026, 1.942595, 6.449615], [6.514427, 8.129005, 6.730871], [4.81665, 4.891179, 5.825255], [7.204653, 0.396068, 6.110289], [3.544777, 8.408417, 5.09408], [6.79677, 3.079883, 5.433487]]}}, {"cell": "Σ13(31-40) tilt boundary with one Ta", "site": "in place of one Ti, 0.1 Å from site 5, 12 neighbours at 2.42–3.32 Å and the next at 3.67", "energy_from_the_grain_eV": -0.113, "k_mesh": [4, 3, 2], "energy_eV": -287918.6340233445, "stress_GPa": [[-3.2843, -0.0765, -0.1348], [-0.0765, -0.3968, 0.0744], [-0.1348, 0.0744, -0.961]], "total_site_moment_bohr_magnetons": 0.0, "start_made_by": "relaxation in the learned potential PET-MAD", "start_angstrom": {"symbols": ["Ti", "Ti", "Ti", "Ti", "Ti", "Ti", "Ti", "Ti", "Ti", "Ti", "Ti", "Ti", "Ti", "Ti", "Ti", "Ti", "Ti", "Ti", "Ti", "Ti", "Ti", "Ti", "Ti", "Ti", "Ti", "Ti", "Ti", "Ti", "Ti", "Ti", "Ti", "Ti", "Ti", "Ti", "Ti", "Ti", "Ti", "Ti", "Ti", "Ti", "Ti", "Ti", "Ti", "Ti", "Ti", "Ti", "Ti", "Ti", "Ti", "Ti", "Ti", "Ti", "Ti", "Ti", "Ti", "Ti", "Ti", "Ti", "Ti", "Ti", "Ti", "Ti", "Ti", "Ti", "Ti", "Ti", "Ti", "Ti", "Ti", "Ti", "Ti", "Ti", "Ti", "Ti", "Ti", "Ti", "Ti", "Ti", "Ti", "Ti", "Ti", "Ti", "Ti", "Ti", "Ti", "Ti", "Ti", "Ta", "Ti", "Ti", "Ti", "Ti", "Ti", "Ti", "Ti", "Ti", "Ti", "Ti", "Ti", "Ti", "Ti", "Ti", "Ti", "Ti", "Ti", "Ti", "Ti", "Ti", "Ti", "Ti", "Ti", "Ti"], "cell": [[9.2738, 0.0, 0.0], [0.0, 10.582654, 0.0], [2.086605, -4.938572, 19.524311]], "positions": [[8.317929, -0.010039, 15.155515], [10.49328, 6.112865, 14.915383], [7.579779, 2.862226, 15.809714], [10.371515, -1.563772, 15.557443], [7.993788, 5.684297, 16.451838], [10.260128, 1.210258, 16.43566], [7.96076, -2.049301, 17.211469], [10.090632, 4.07289, 16.886662], [7.923555, 0.772112, 17.998547], [10.295668, -3.686055, 17.672229], [7.839218, 3.644221, 18.559517], [10.225773, -0.877519, 18.399128], [7.951646, -4.093164, 19.301579], [10.225019, 2.042764, 19.100002], [1.180246, 3.666338, 0.469812], [3.450063, 9.792435, 0.252739], [1.173611, 6.585042, 1.164884], [3.561247, 2.048249, 0.997229], [1.108709, 9.39393, 1.891771], [3.484804, 4.941567, 1.575497], [1.299407, 1.638402, 2.6748], [3.442723, 7.7515, 2.365105], [1.148094, 4.516177, 3.142194], [3.401762, 0.031602, 3.111159], [1.049485, 7.262223, 4.025629], [3.793283, 2.847344, 3.711878], [0.90331, -0.411569, 4.642035], [3.131792, 5.716647, 4.423887], [9.227165, 2.622568, 14.113655], [3.213994, -2.698582, 14.461279], [8.828314, 5.315854, 13.452569], [1.926359, 0.80396, 13.742668], [9.520538, -2.422372, 12.826886], [2.115933, 3.761206, 13.104254], [9.094015, 0.408484, 12.181136], [2.175312, 6.488335, 12.128597], [9.154219, 3.355248, 11.378548], [2.350639, -1.237452, 11.781432], [9.130742, 6.102544, 10.536707], [2.142477, 1.678455, 11.027841], [9.237256, -1.643302, 10.130582], [2.245742, 4.457852, 10.155101], [9.144785, 1.256852, 9.394483], [2.141668, 7.361351, 9.428844], [9.230587, 4.041204, 8.530327], [2.262703, -0.384296, 9.028296], [9.023871, 6.946586, 7.767319], [2.241373, 2.377776, 8.158299], [9.223322, -0.781939, 7.432824], [2.286718, 5.302266, 7.385497], [9.272162, 1.94055, 6.44706], [1.878571, 8.13425, 6.73902], [9.454622, 4.89457, 5.828619], [2.564832, 0.399994, 6.110261], [8.18468, 8.404941, 5.102197], [2.1612, 3.084477, 5.433103], [3.665424, 0.006871, 15.098451], [5.853552, 6.118936, 14.914666], [2.972538, 2.86869, 15.846552], [5.724336, -1.545149, 15.544742], [3.358126, 5.684019, 16.450766], [5.622427, 1.192841, 16.418835], [3.325227, -2.031461, 17.203264], [5.461394, 4.082183, 16.908252], [3.282564, 0.767634, 17.983075], [5.652109, -3.67538, 17.664931], [3.194707, 3.658361, 18.564776], [5.593493, -0.875842, 18.408281], [3.318312, -4.088366, 19.307604], [5.579104, 2.044552, 19.092377], [5.819344, 3.663388, 0.47508], [8.084743, 9.795292, 0.253984], [5.808194, 6.589644, 1.164479], [8.196723, 2.046311, 0.996206], [5.746341, 9.393886, 1.893261], [8.119937, 4.943823, 1.57398], [5.936778, 1.635732, 2.675422], [8.080956, 7.750623, 2.366108], [5.787093, 4.516068, 3.143333], [8.039261, 0.03064, 3.113135], [5.687296, 7.263953, 4.024065], [8.428374, 2.848104, 3.711686], [5.538965, -0.410129, 4.641549], [7.767929, 5.716521, 4.427008], [4.602235, 2.648184, 14.131485], [7.852305, -2.688888, 14.455986], [4.186231, 5.322552, 13.44701], [6.514508, 0.8044, 13.727475], [4.870393, -2.402169, 12.822866], [6.756626, 3.786956, 13.078606], [4.440821, 0.419161, 12.117327], [6.812787, 6.509571, 12.127455], [4.501954, 3.348544, 11.376301], [6.992078, -1.2259, 11.791051], [4.493803, 6.102274, 10.534846], [6.797087, 1.689111, 11.018289], [4.599334, -1.660119, 10.116264], [6.880302, 4.461069, 10.157865], [4.504568, 1.269393, 9.382301], [6.785747, 7.363246, 9.429332], [4.59405, 4.04126, 8.524339], [6.893883, -0.382491, 9.023136], [4.386097, 6.945918, 7.769175], [6.883634, 2.377175, 8.159432], [4.58449, -0.780837, 7.424678], [6.924196, 5.30376, 7.387465], [4.635049, 1.944998, 6.44664], [6.513697, 8.134263, 6.739216], [4.819754, 4.899084, 5.826229], [7.201001, 0.399214, 6.111195], [3.54621, 8.404518, 5.099659], [6.799372, 3.085451, 5.435027]]}, "relaxed_by_dft_angstrom": {"symbols": ["Ti", "Ti", "Ti", "Ti", "Ti", "Ti", "Ti", "Ti", "Ti", "Ti", "Ti", "Ti", "Ti", "Ti", "Ti", "Ti", "Ti", "Ti", "Ti", "Ti", "Ti", "Ti", "Ti", "Ti", "Ti", "Ti", "Ti", "Ti", "Ti", "Ti", "Ti", "Ti", "Ti", "Ti", "Ti", "Ti", "Ti", "Ti", "Ti", "Ti", "Ti", "Ti", "Ti", "Ti", "Ti", "Ti", "Ti", "Ti", "Ti", "Ti", "Ti", "Ti", "Ti", "Ti", "Ti", "Ti", "Ti", "Ti", "Ti", "Ti", "Ti", "Ti", "Ti", "Ti", "Ti", "Ti", "Ti", "Ti", "Ti", "Ti", "Ti", "Ti", "Ti", "Ti", "Ti", "Ti", "Ti", "Ti", "Ti", "Ti", "Ti", "Ti", "Ti", "Ti", "Ti", "Ti", "Ti", "Ta", "Ti", "Ti", "Ti", "Ti", "Ti", "Ti", "Ti", "Ti", "Ti", "Ti", "Ti", "Ti", "Ti", "Ti", "Ti", "Ti", "Ti", "Ti", "Ti", "Ti", "Ti", "Ti", "Ti", "Ti"], "cell": [[9.2738, 0.0, 0.0], [0.0, 10.582654, 0.0], [2.086605, -4.938572, 19.524311]], "positions": [[8.358616, -0.012232, 15.097007], [10.501038, 6.110666, 14.912667], [7.599983, 2.845184, 15.825974], [10.36635, -1.578238, 15.561378], [7.994579, 5.677088, 16.441829], [10.270954, 1.188608, 16.430805], [7.955217, -2.04498, 17.206263], [10.097748, 4.063545, 16.876142], [7.915022, 0.756531, 17.98029], [10.286412, -3.69442, 17.674331], [7.83943, 3.652686, 18.554187], [10.224868, -0.884192, 18.399935], [7.947365, -4.091569, 19.305152], [10.217381, 2.038564, 19.091478], [1.176275, 3.659422, 0.481365], [3.446977, 9.78831, 0.256585], [1.174262, 6.589719, 1.164052], [3.561432, 2.046389, 1.000156], [1.10781, 9.393728, 1.896573], [3.485051, 4.939409, 1.573635], [1.297727, 1.639848, 2.674434], [3.444659, 7.748082, 2.364049], [1.148362, 4.522409, 3.144075], [3.401768, 0.029286, 3.109022], [1.048175, 7.268443, 4.029115], [3.786366, 2.848071, 3.714442], [0.900691, -0.400741, 4.646716], [3.127214, 5.719523, 4.426315], [9.231351, 2.610155, 14.09754], [3.218846, -2.700715, 14.465363], [8.828103, 5.306341, 13.451539], [1.911048, 0.79428, 13.735], [9.512728, -2.421108, 12.82384], [2.121396, 3.768194, 13.107621], [9.107888, 0.404858, 12.149192], [2.167278, 6.488364, 12.128357], [9.158269, 3.369665, 11.375187], [2.355719, -1.243998, 11.775179], [9.127803, 6.111228, 10.536229], [2.151137, 1.688699, 11.028957], [9.241547, -1.642608, 10.115014], [2.246028, 4.471021, 10.15152], [9.143177, 1.269651, 9.391194], [2.146919, 7.365649, 9.428318], [9.233973, 4.052309, 8.523419], [2.257601, -0.37648, 9.022183], [9.028041, 6.953443, 7.766372], [2.245484, 2.38523, 8.166174], [9.217845, -0.7699, 7.427113], [2.288893, 5.31011, 7.384213], [9.27489, 1.954472, 6.451204], [1.884575, 8.143032, 6.743634], [9.455624, 4.904994, 5.825671], [2.568403, 0.408476, 6.108572], [8.183351, 8.411174, 5.099581], [2.161153, 3.09168, 5.438363], [3.631611, -0.008341, 15.139464], [5.858555, 6.12288, 14.913327], [2.970378, 2.860591, 15.840447], [5.720202, -1.554611, 15.557897], [3.35512, 5.673246, 16.450918], [5.60338, 1.18468, 16.424646], [3.318818, -2.046717, 17.208983], [5.464522, 4.073073, 16.888683], [3.279674, 0.762075, 18.000677], [5.650704, -3.692833, 17.668146], [3.200903, 3.65197, 18.563202], [5.584707, -0.88936, 18.415125], [3.315798, -4.089736, 19.309597], [5.583573, 2.042389, 19.09341], [5.817343, 3.663424, 0.474023], [8.083371, 9.789622, 0.252756], [5.810183, 6.58602, 1.157182], [8.194701, 2.042324, 0.996356], [5.746631, 9.393345, 1.892028], [8.122069, 4.939327, 1.572217], [5.935037, 1.640122, 2.67409], [8.079902, 7.746923, 2.362594], [5.786209, 4.521933, 3.14075], [8.037255, 0.02963, 3.111288], [5.686575, 7.268748, 4.026344], [8.423316, 2.849529, 3.7135], [5.537216, -0.401353, 4.64534], [7.763862, 5.719684, 4.426765], [4.594248, 2.615555, 14.093519], [7.855545, -2.688715, 14.457321], [4.196068, 5.316467, 13.446351], [6.491903, 0.756633, 13.760938], [4.873764, -2.397883, 12.829571], [6.761742, 3.757899, 13.098171], [4.447202, 0.415872, 12.151148], [6.804591, 6.493272, 12.136747], [4.505528, 3.371814, 11.37515], [6.999461, -1.241148, 11.773678], [4.49314, 6.119827, 10.535892], [6.791875, 1.702414, 11.039001], [4.600496, -1.643947, 10.114835], [6.880692, 4.468154, 10.160898], [4.508163, 1.273586, 9.38939], [6.787776, 7.371015, 9.43151], [4.598809, 4.054933, 8.522106], [6.893687, -0.373733, 9.026075], [4.391614, 6.954851, 7.768028], [6.883252, 2.38706, 8.167853], [4.582002, -0.76831, 7.425478], [6.925102, 5.311647, 7.389504], [4.638291, 1.958342, 6.451017], [6.520766, 8.143154, 6.744365], [4.821877, 4.908549, 5.824226], [7.202562, 0.408725, 6.112238], [3.546791, 8.409716, 5.099497], [6.799113, 3.092805, 5.438447]]}}, {"cell": "Σ13(31-40) tilt boundary with one Ta", "site": "in place of one Ti, 0.0 Å from site 9, 12 neighbours at 2.67–3.27 Å and the next at 3.82", "energy_from_the_grain_eV": -0.113, "k_mesh": [4, 3, 2], "energy_eV": -287918.63335002045, "stress_GPa": [[-3.2018, -0.068, -0.1298], [-0.068, -0.3644, -0.0717], [-0.1298, -0.0717, -0.9807]], "total_site_moment_bohr_magnetons": 0.0, "start_made_by": "relaxation in the learned potential PET-MAD", "start_angstrom": {"symbols": ["Ti", "Ti", "Ti", "Ti", "Ti", "Ti", "Ti", "Ti", "Ti", "Ti", "Ti", "Ti", "Ti", "Ti", "Ti", "Ti", "Ti", "Ti", "Ti", "Ti", "Ti", "Ti", "Ti", "Ti", "Ti", "Ti", "Ti", "Ti", "Ti", "Ti", "Ti", "Ti", "Ti", "Ti", "Ti", "Ta", "Ti", "Ti", "Ti", "Ti", "Ti", "Ti", "Ti", "Ti", "Ti", "Ti", "Ti", "Ti", "Ti", "Ti", "Ti", "Ti", "Ti", "Ti", "Ti", "Ti", "Ti", "Ti", "Ti", "Ti", "Ti", "Ti", "Ti", "Ti", "Ti", "Ti", "Ti", "Ti", "Ti", "Ti", "Ti", "Ti", "Ti", "Ti", "Ti", "Ti", "Ti", "Ti", "Ti", "Ti", "Ti", "Ti", "Ti", "Ti", "Ti", "Ti", "Ti", "Ti", "Ti", "Ti", "Ti", "Ti", "Ti", "Ti", "Ti", "Ti", "Ti", "Ti", "Ti", "Ti", "Ti", "Ti", "Ti", "Ti", "Ti", "Ti", "Ti", "Ti", "Ti", "Ti", "Ti", "Ti"], "cell": [[9.2738, 0.0, 0.0], [0.0, 10.582654, 0.0], [2.086605, -4.938572, 19.524311]], "positions": [[8.270401, 0.005172, 15.133003], [10.518883, 6.116542, 14.893726], [7.606741, 2.87272, 15.841109], [10.336888, -1.544156, 15.574294], [8.002844, 5.692922, 16.450509], [10.240033, 1.212663, 16.421805], [7.943715, -2.031355, 17.211475], [10.099624, 4.085008, 16.888341], [7.910649, 0.77364, 17.986952], [10.287839, -3.668863, 17.668584], [7.835764, 3.662145, 18.561915], [10.222157, -0.870775, 18.409152], [7.954332, -4.084667, 19.310161], [10.2157, 2.051661, 19.09073], [1.177463, 3.669573, 0.473847], [3.448851, 9.799339, 0.253325], [1.170842, 6.586426, 1.158338], [3.560162, 2.053608, 0.998586], [1.1095, 9.39424, 1.891409], [3.482904, 4.946661, 1.577288], [1.301175, 1.638406, 2.676353], [3.443118, 7.752314, 2.360102], [1.149289, 4.51573, 3.142044], [3.405314, 0.032673, 3.108518], [1.050007, 7.259247, 4.017773], [3.795381, 2.847722, 3.714241], [0.905229, -0.413821, 4.63934], [3.132982, 5.715413, 4.427131], [9.227101, 2.631228, 14.11996], [3.173036, -2.673035, 14.432798], [8.825758, 5.323435, 13.453373], [1.929431, 0.803117, 13.738349], [9.516552, -2.409706, 12.841104], [2.119018, 3.753309, 13.099828], [9.102677, 0.422765, 12.162642], [2.166866, 6.495799, 12.102764], [9.14506, 3.342164, 11.389859], [2.360808, -1.222801, 11.773251], [9.118844, 6.099977, 10.521037], [2.161985, 1.677183, 11.026027], [9.246649, -1.648692, 10.124715], [2.243147, 4.448588, 10.153578], [9.151834, 1.25714, 9.395352], [2.148055, 7.362063, 9.409128], [9.232925, 4.030438, 8.526416], [2.264747, -0.387234, 9.012205], [9.02214, 6.944708, 7.76282], [2.250423, 2.37188, 8.156266], [9.225588, -0.786912, 7.429484], [2.288541, 5.294006, 7.388993], [9.276279, 1.935633, 6.449213], [1.880229, 8.126388, 6.727446], [9.455917, 4.892411, 5.827165], [2.568076, 0.396451, 6.104474], [8.18585, 8.405944, 5.095078], [2.162949, 3.08252, 5.433327], [3.633478, 0.003829, 15.131139], [5.856827, 6.126888, 14.923883], [2.973508, 2.875717, 15.841136], [5.699162, -1.548231, 15.548263], [3.36232, 5.701659, 16.469274], [5.607122, 1.201866, 16.419683], [3.318186, -2.03768, 17.204882], [5.460449, 4.081432, 16.890294], [3.271884, 0.774287, 17.98265], [5.658401, -3.678975, 17.676976], [3.198785, 3.659307, 18.56532], [5.582788, -0.86864, 18.40823], [3.314991, -4.081475, 19.30837], [5.579261, 2.049544, 19.087913], [5.813819, 3.669489, 0.474239], [8.086755, 9.801342, 0.249967], [5.806424, 6.589042, 1.1597], [8.196054, 2.056325, 1.000538], [5.747741, 9.394057, 1.891084], [8.119045, 4.94917, 1.576397], [5.938211, 1.637846, 2.677514], [8.080997, 7.75217, 2.360324], [5.788403, 4.51473, 3.142831], [8.041856, 0.032598, 3.108387], [5.687755, 7.260265, 4.017705], [8.431266, 2.848399, 3.715868], [5.54229, -0.413233, 4.639824], [7.766752, 5.715488, 4.4315], [4.593983, 2.624742, 14.118314], [7.835817, -2.685804, 14.470921], [4.18425, 5.323107, 13.463175], [6.568504, 0.806938, 13.732536], [4.875044, -2.417715, 12.825249], [6.758455, 3.76362, 13.102189], [4.469099, 0.411895, 12.164809], [6.808377, 6.495365, 12.13659], [4.513382, 3.326905, 11.387936], [6.99653, -1.232342, 11.780208], [4.50664, 6.089039, 10.524148], [6.799849, 1.670798, 11.027801], [4.604128, -1.658125, 10.123973], [6.882856, 4.447558, 10.163776], [4.515203, 1.25073, 9.39776], [6.783937, 7.363636, 9.429873], [4.598397, 4.028672, 8.53026], [6.902251, -0.391306, 9.019669], [4.388375, 6.942246, 7.760176], [6.885985, 2.368745, 8.160308], [4.58942, -0.788517, 7.428192], [6.92349, 5.297474, 7.401792], [4.63874, 1.935815, 6.449], [6.515938, 8.127464, 6.731878], [4.822923, 4.891942, 5.827814], [7.204223, 0.395962, 6.106913], [3.548762, 8.405191, 5.093081], [6.801126, 3.084278, 5.438309]]}, "relaxed_by_dft_angstrom": {"symbols": ["Ti", "Ti", "Ti", "Ti", "Ti", "Ti", "Ti", "Ti", "Ti", "Ti", "Ti", "Ti", "Ti", "Ti", "Ti", "Ti", "Ti", "Ti", "Ti", "Ti", "Ti", "Ti", "Ti", "Ti", "Ti", "Ti", "Ti", "Ti", "Ti", "Ti", "Ti", "Ti", "Ti", "Ti", "Ti", "Ta", "Ti", "Ti", "Ti", "Ti", "Ti", "Ti", "Ti", "Ti", "Ti", "Ti", "Ti", "Ti", "Ti", "Ti", "Ti", "Ti", "Ti", "Ti", "Ti", "Ti", "Ti", "Ti", "Ti", "Ti", "Ti", "Ti", "Ti", "Ti", "Ti", "Ti", "Ti", "Ti", "Ti", "Ti", "Ti", "Ti", "Ti", "Ti", "Ti", "Ti", "Ti", "Ti", "Ti", "Ti", "Ti", "Ti", "Ti", "Ti", "Ti", "Ti", "Ti", "Ti", "Ti", "Ti", "Ti", "Ti", "Ti", "Ti", "Ti", "Ti", "Ti", "Ti", "Ti", "Ti", "Ti", "Ti", "Ti", "Ti", "Ti", "Ti", "Ti", "Ti", "Ti", "Ti", "Ti", "Ti"], "cell": [[9.2738, 0.0, 0.0], [0.0, 10.582654, 0.0], [2.086605, -4.938572, 19.524311]], "positions": [[8.2655, 0.000337, 15.133981], [10.493995, 6.13088, 14.909705], [7.603438, 2.867357, 15.840888], [10.34853, -1.533959, 15.552989], [7.988365, 5.684947, 16.458708], [10.242972, 1.203484, 16.423985], [7.951113, -2.035708, 17.207963], [10.099458, 4.081096, 16.876567], [7.91253, 0.770893, 17.990964], [10.286288, -3.678585, 17.672258], [7.839998, 3.660076, 18.561979], [10.224895, -0.87237, 18.405022], [7.949116, -4.081966, 19.311771], [10.218988, 2.049022, 19.089173], [1.178621, 3.668504, 0.472795], [3.445636, 9.799005, 0.2541], [1.173886, 6.592648, 1.156594], [3.557055, 2.05795, 0.995283], [1.107949, 9.394536, 1.892361], [3.486763, 4.949257, 1.568876], [1.294119, 1.638014, 2.670973], [3.444301, 7.753803, 2.359233], [1.151801, 4.515262, 3.137389], [3.402643, 0.031639, 3.106195], [1.045818, 7.258707, 4.018377], [3.785575, 2.849373, 3.713169], [0.903623, -0.409987, 4.642149], [3.125944, 5.714532, 4.424521], [9.224971, 2.633889, 14.121153], [3.202178, -2.68396, 14.457422], [8.804534, 5.321431, 13.469077], [1.931514, 0.818368, 13.739962], [9.509815, -2.418716, 12.84416], [2.108658, 3.774189, 13.112432], [9.109804, 0.42171, 12.161719], [2.180679, 6.493596, 12.095483], [9.150375, 3.345802, 11.395097], [2.368099, -1.234438, 11.799527], [9.127554, 6.096226, 10.523755], [2.164007, 1.675016, 11.031721], [9.249961, -1.658245, 10.135395], [2.248321, 4.438426, 10.135388], [9.153959, 1.261494, 9.399976], [2.146629, 7.354074, 9.395695], [9.235981, 4.03332, 8.51989], [2.262967, -0.390559, 9.028373], [9.022329, 6.946004, 7.757144], [2.250943, 2.364358, 8.158728], [9.226793, -0.782828, 7.434814], [2.290245, 5.289502, 7.382202], [9.276582, 1.939643, 6.447722], [1.880476, 8.12465, 6.727622], [9.455043, 4.896021, 5.821594], [2.568696, 0.394247, 6.107129], [8.186245, 8.408052, 5.09804], [2.16084, 3.08073, 5.432458], [3.633316, -0.00209, 15.128163], [5.858541, 6.12899, 14.915718], [2.970493, 2.870388, 15.841189], [5.709211, -1.542365, 15.548719], [3.351643, 5.685406, 16.454198], [5.609512, 1.200279, 16.41701], [3.314589, -2.035312, 17.204804], [5.460671, 4.079622, 16.887669], [3.275808, 0.770537, 17.988012], [5.649464, -3.67629, 17.670863], [3.199436, 3.662824, 18.560526], [5.587681, -0.869798, 18.403214], [3.311626, -4.082432, 19.30917], [5.581945, 2.052624, 19.086497], [5.815569, 3.667656, 0.473816], [8.082963, 9.799174, 0.254429], [5.810122, 6.593062, 1.15827], [8.194604, 2.057074, 0.997651], [5.745739, 9.393902, 1.893324], [8.123253, 4.94886, 1.571752], [5.931143, 1.638541, 2.67133], [8.081502, 7.753036, 2.359989], [5.788416, 4.515699, 3.139108], [8.039075, 0.030788, 3.107255], [5.684336, 7.261003, 4.019267], [8.421561, 2.848912, 3.715194], [5.539737, -0.409732, 4.643739], [7.759382, 5.71582, 4.429545], [4.59008, 2.625464, 14.112132], [7.837992, -2.697032, 14.471619], [4.184035, 5.322846, 13.456334], [6.575357, 0.811086, 13.730504], [4.894528, -2.418416, 12.835948], [6.748869, 3.769491, 13.102881], [4.473312, 0.406908, 12.168113], [6.814588, 6.497197, 12.129575], [4.510044, 3.337566, 11.39266], [7.006816, -1.231397, 11.780736], [4.501568, 6.094109, 10.528063], [6.800076, 1.677804, 11.029138], [4.602111, -1.656485, 10.134562], [6.883625, 4.445227, 10.159526], [4.512988, 1.256399, 9.398361], [6.784826, 7.366639, 9.426294], [4.606228, 4.030859, 8.520541], [6.902394, -0.389796, 9.02602], [4.39266, 6.941923, 7.758967], [6.886864, 2.365499, 8.163368], [4.584672, -0.784801, 7.43548], [6.924352, 5.299296, 7.395918], [4.639421, 1.939761, 6.447167], [6.515322, 8.130295, 6.732944], [4.823539, 4.89727, 5.822417], [7.205452, 0.395939, 6.109842], [3.548494, 8.407557, 5.095164], [6.79982, 3.086342, 5.440903]]}}, {"cell": "clean (10-11) twin boundary", "k_mesh": [4, 6, 1], "energy_eV": -210366.14538684112, "stress_GPa": [[1.9174, 0.0083, -0.1148], [0.0083, -0.379, 0.297], [-0.1148, 0.297, -0.4918]], "total_site_moment_bohr_magnetons": 0.0, "start_made_by": "relaxation in the learned potential PET-MAD", "start_angstrom": {"symbols": ["Ti", "Ti", "Ti", "Ti", "Ti", "Ti", "Ti", "Ti", "Ti", "Ti", "Ti", "Ti", "Ti", "Ti", "Ti", "Ti", "Ti", "Ti", "Ti", "Ti", "Ti", "Ti", "Ti", "Ti", "Ti", "Ti", "Ti", "Ti", "Ti", "Ti", "Ti", "Ti", "Ti", "Ti", "Ti", "Ti", "Ti", "Ti", "Ti", "Ti", "Ti", "Ti", "Ti", "Ti", "Ti", "Ti", "Ti", "Ti", "Ti", "Ti", "Ti", "Ti", "Ti", "Ti", "Ti", "Ti", "Ti", "Ti", "Ti", "Ti", "Ti", "Ti", "Ti", "Ti", "Ti", "Ti", "Ti", "Ti", "Ti", "Ti", "Ti", "Ti", "Ti", "Ti", "Ti", "Ti", "Ti", "Ti", "Ti", "Ti", "Ti", "Ti", "Ti", "Ti"], "cell": [[8.8053, -0.0, 0.0], [-1.46755, 5.287906, 0.0], [-0.073378, 0.969449, 31.313173]], "positions": [[3.486124, 5.436102, 23.640529], [3.490704, 1.723911, 25.576501], [2.013436, 4.234139, 25.853377], [0.542851, 2.951038, 27.968863], [3.483304, 5.728514, 27.950425], [2.016021, 4.259084, 30.094539], [0.551189, 1.717879, 30.318815], [3.560421, 4.540173, 1.024664], [2.095589, 1.998968, 1.24894], [0.628306, 0.529538, 3.393053], [3.568759, 3.307015, 3.374616], [2.098174, 2.023913, 5.490102], [3.556006, 4.534141, 5.766978], [0.625486, 0.82195, 7.702949], [2.029194, 2.969499, 23.308551], [0.556047, 1.35005, 21.420337], [3.504996, 4.187497, 21.060325], [2.030999, 2.549173, 19.199311], [2.048123, 5.394744, 18.825165], [3.50841, 3.748591, 16.974285], [2.059592, 1.309107, 16.595718], [2.052018, 4.948945, 14.74776], [0.6032, 2.509461, 14.369194], [2.063487, 0.863308, 12.518314], [2.080611, 3.708879, 12.144168], [0.606614, 2.070555, 10.283154], [3.555563, 4.908002, 9.923141], [2.082416, 3.288553, 8.034928], [6.421224, 5.436102, 23.640529], [6.425804, 1.723911, 25.576501], [4.948536, 4.234139, 25.853377], [3.477951, 2.951038, 27.968863], [6.418404, 5.728514, 27.950425], [4.951121, 4.259084, 30.094539], [3.486289, 1.717879, 30.318815], [6.495521, 4.540173, 1.024664], [5.030689, 1.998968, 1.24894], [3.563406, 0.529538, 3.393053], [6.503859, 3.307015, 3.374616], [5.033274, 2.023913, 5.490102], [6.491106, 4.534141, 5.766978], [3.560586, 0.82195, 7.702949], [4.964294, 2.969499, 23.308551], [3.491147, 1.35005, 21.420337], [6.440096, 4.187497, 21.060325], [4.966099, 2.549173, 19.199311], [4.983223, 5.394744, 18.825165], [6.44351, 3.748591, 16.974285], [4.994692, 1.309107, 16.595718], [4.987118, 4.948945, 14.74776], [3.5383, 2.509461, 14.369194], [4.998587, 0.863308, 12.518314], [5.015711, 3.708879, 12.144168], [3.541714, 2.070555, 10.283154], [6.490663, 4.908002, 9.923141], [5.017516, 3.288553, 8.034928], [0.551024, 5.436102, 23.640529], [0.555604, 1.723911, 25.576501], [-0.921664, 4.234139, 25.853377], [6.413051, 2.951038, 27.968863], [0.548204, 5.728514, 27.950425], [-0.919079, 4.259084, 30.094539], [6.421389, 1.717879, 30.318815], [0.625321, 4.540173, 1.024664], [7.965789, 1.998968, 1.24894], [6.498506, 0.529538, 3.393053], [0.633659, 3.307015, 3.374616], [7.968374, 2.023913, 5.490102], [0.620906, 4.534141, 5.766978], [6.495686, 0.82195, 7.702949], [7.899394, 2.969499, 23.308551], [6.426247, 1.35005, 21.420337], [0.569896, 4.187497, 21.060325], [7.901199, 2.549173, 19.199311], [-0.886977, 5.394744, 18.825165], [0.57331, 3.748591, 16.974285], [7.929792, 1.309107, 16.595718], [-0.883082, 4.948945, 14.74776], [6.4734, 2.509461, 14.369194], [7.933687, 0.863308, 12.518314], [-0.854489, 3.708879, 12.144168], [6.476814, 2.070555, 10.283154], [0.620463, 4.908002, 9.923141], [-0.852684, 3.288553, 8.034928]]}, "relaxed_by_dft_angstrom": {"symbols": ["Ti", "Ti", "Ti", "Ti", "Ti", "Ti", "Ti", "Ti", "Ti", "Ti", "Ti", "Ti", "Ti", "Ti", "Ti", "Ti", "Ti", "Ti", "Ti", "Ti", "Ti", "Ti", "Ti", "Ti", "Ti", "Ti", "Ti", "Ti", "Ti", "Ti", "Ti", "Ti", "Ti", "Ti", "Ti", "Ti", "Ti", "Ti", "Ti", "Ti", "Ti", "Ti", "Ti", "Ti", "Ti", "Ti", "Ti", "Ti", "Ti", "Ti", "Ti", "Ti", "Ti", "Ti", "Ti", "Ti", "Ti", "Ti", "Ti", "Ti", "Ti", "Ti", "Ti", "Ti", "Ti", "Ti", "Ti", "Ti", "Ti", "Ti", "Ti", "Ti", "Ti", "Ti", "Ti", "Ti", "Ti", "Ti", "Ti", "Ti", "Ti", "Ti", "Ti", "Ti"], "cell": [[8.8053, 0.0, 0.0], [-1.46755, 5.287906, 0.0], [-0.073378, 0.969449, 31.313173]], "positions": [[3.495286, 5.414456, 23.63594], [3.494652, 1.707471, 25.536297], [2.023453, 4.215751, 25.852533], [0.554068, 2.956346, 27.962268], [3.489871, 5.748814, 27.931642], [2.02027, 4.261156, 30.074581], [0.552258, 1.728696, 30.354635], [3.559352, 4.529356, 0.988843], [2.09134, 1.996896, 1.268897], [0.621739, 0.509238, 3.411836], [3.557542, 3.301706, 3.381211], [2.088157, 2.042301, 5.490946], [3.552058, 4.550581, 5.807181], [0.616324, 0.843596, 7.707539], [2.031868, 2.946477, 23.2965], [0.565775, 1.336462, 21.414758], [3.506016, 4.17412, 21.056302], [2.039961, 2.541914, 19.194436], [2.046486, 5.387071, 18.822816], [3.515363, 3.746804, 16.9704], [2.055124, 1.305577, 16.597514], [2.056486, 4.952475, 14.745965], [0.596247, 2.511248, 14.373079], [2.065124, 0.870981, 12.520663], [2.071649, 3.716138, 12.149042], [0.605594, 2.083932, 10.287177], [3.545835, 4.92159, 9.92872], [2.079742, 3.311575, 8.046978], [6.430386, 5.414456, 23.63594], [6.429752, 1.707471, 25.536297], [4.958553, 4.215751, 25.852533], [3.489168, 2.956346, 27.962268], [6.424971, 5.748814, 27.931642], [4.95537, 4.261156, 30.074581], [3.487358, 1.728696, 30.354635], [6.494452, 4.529356, 0.988843], [5.02644, 1.996896, 1.268897], [3.556839, 0.509238, 3.411836], [6.492642, 3.301706, 3.381211], [5.023257, 2.042301, 5.490946], [6.487158, 4.550581, 5.807181], [3.551424, 0.843596, 7.707539], [4.966968, 2.946477, 23.2965], [3.500875, 1.336462, 21.414758], [6.441116, 4.17412, 21.056302], [4.975061, 2.541914, 19.194436], [4.981586, 5.387071, 18.822816], [6.450463, 3.746804, 16.9704], [4.990224, 1.305577, 16.597514], [4.991586, 4.952475, 14.745965], [3.531347, 2.511248, 14.373079], [5.000224, 0.870981, 12.520663], [5.006749, 3.716138, 12.149042], [3.540694, 2.083932, 10.287177], [6.480935, 4.92159, 9.92872], [5.014842, 3.311575, 8.046978], [0.560186, 5.414456, 23.63594], [0.559552, 1.707471, 25.536297], [-0.911647, 4.215751, 25.852533], [6.424268, 2.956346, 27.962268], [0.554771, 5.748814, 27.931642], [-0.91483, 4.261156, 30.074581], [6.422458, 1.728696, 30.354635], [0.624252, 4.529356, 0.988843], [7.96154, 1.996896, 1.268897], [6.491939, 0.509238, 3.411836], [0.622442, 3.301706, 3.381211], [7.958357, 2.042301, 5.490946], [0.616958, 4.550581, 5.807181], [6.486524, 0.843596, 7.707539], [7.902068, 2.946477, 23.2965], [6.435975, 1.336462, 21.414758], [0.570916, 4.17412, 21.056302], [7.910161, 2.541914, 19.194436], [-0.888614, 5.387071, 18.822816], [0.580263, 3.746804, 16.9704], [7.925324, 1.305577, 16.597514], [-0.878614, 4.952475, 14.745965], [6.466447, 2.511248, 14.373079], [7.935324, 0.870981, 12.520663], [-0.863451, 3.716138, 12.149042], [6.475794, 2.083932, 10.287177], [0.610735, 4.92159, 9.92872], [-0.855358, 3.311575, 8.046978]]}}, {"cell": "(10-11) twin boundary with one Ta", "site": "in place of one Ti, 0.0 Å from site 1, with like sites only 2.94 Å apart, 13 neighbours at 2.76–3.11 Å and the next at 4.00", "energy_from_the_grain_eV": -0.055, "k_mesh": [4, 6, 1], "energy_eV": -217805.8087544302, "stress_GPa": [[2.0135, 0.0067, -0.1112], [0.0067, -0.4882, 0.2749], [-0.1112, 0.2749, -0.5874]], "total_site_moment_bohr_magnetons": 0.0, "start_made_by": "relaxation in the learned potential PET-MAD", "start_angstrom": {"symbols": ["Ti", "Ti", "Ti", "Ti", "Ti", "Ti", "Ti", "Ti", "Ti", "Ti", "Ti", "Ti", "Ti", "Ti", "Ti", "Ti", "Ti", "Ti", "Ti", "Ti", "Ti", "Ti", "Ti", "Ti", "Ti", "Ti", "Ti", "Ti", "Ti", "Ti", "Ti", "Ti", "Ti", "Ti", "Ti", "Ti", "Ti", "Ti", "Ti", "Ti", "Ti", "Ti", "Ti", "Ti", "Ti", "Ti", "Ti", "Ti", "Ti", "Ti", "Ti", "Ti", "Ti", "Ti", "Ti", "Ti", "Ti", "Ti", "Ti", "Ti", "Ta", "Ti", "Ti", "Ti", "Ti", "Ti", "Ti", "Ti", "Ti", "Ti", "Ti", "Ti", "Ti", "Ti", "Ti", "Ti", "Ti", "Ti", "Ti", "Ti", "Ti", "Ti", "Ti", "Ti"], "cell": [[8.8053, 0.0, 0.0], [-1.46755, 5.287906, 0.0], [-0.073378, 0.969449, 31.313173]], "positions": [[3.49622, 5.419548, 23.639113], [3.487386, 1.707755, 25.560281], [2.013962, 4.239424, 25.827642], [0.576751, 2.942542, 27.969043], [3.488002, 5.754318, 27.937571], [2.009284, 4.284184, 30.111691], [0.569846, 1.694811, 30.354209], [3.558497, 4.529315, 0.997656], [2.090108, 1.997034, 1.277823], [0.627521, 0.508409, 3.425797], [3.555313, 3.305074, 3.388675], [2.090502, 2.042863, 5.502078], [3.553361, 4.551969, 5.815385], [0.616983, 0.846761, 7.714171], [2.033864, 2.947134, 23.299868], [0.569008, 1.341818, 21.410759], [3.508627, 4.17883, 21.060484], [2.044719, 2.547185, 19.192829], [2.049563, 5.391702, 18.821737], [3.518778, 3.751772, 16.972311], [2.05589, 1.310271, 16.597963], [2.057724, 4.956604, 14.75017], [0.597108, 2.51595, 14.376013], [2.06652, 0.874623, 12.525733], [2.073064, 3.720516, 12.15322], [0.606141, 2.087395, 10.293951], [3.547335, 4.925233, 9.935069], [2.082234, 3.313734, 8.056444], [6.436819, 5.411684, 23.643199], [6.433854, 1.701325, 25.542628], [4.960904, 4.213781, 25.860024], [3.463392, 2.963568, 27.968156], [6.433428, 5.747716, 27.939105], [4.956554, 4.258249, 30.079147], [3.479204, 1.73091, 30.345334], [6.49888, 4.522253, 0.993164], [5.026085, 1.996615, 1.272954], [3.559566, 0.512065, 3.425355], [6.492784, 3.300283, 3.384527], [5.025565, 2.045235, 5.498019], [6.488595, 4.550487, 5.813638], [3.554004, 0.846142, 7.715112], [4.968942, 2.947994, 23.306353], [3.505382, 1.344422, 21.409261], [6.445449, 4.174235, 21.065286], [4.979662, 2.547676, 19.196665], [4.984279, 5.391207, 18.828321], [6.452059, 3.751399, 16.971535], [4.992428, 1.310629, 16.600512], [4.99312, 4.956483, 14.748564], [3.532626, 2.51562, 14.376191], [5.001667, 0.874554, 12.525985], [5.008082, 3.720064, 12.153372], [3.541982, 2.087263, 10.293327], [6.482068, 4.92524, 9.934302], [5.016079, 3.313718, 8.053486], [0.56611, 5.422186, 23.607682], [0.578959, 1.674336, 25.555857], [-0.896073, 4.200882, 25.853113], [6.420035, 2.953776, 27.969227], [0.562881, 5.713015, 27.942765], [-0.897918, 4.245277, 30.086585], [6.424955, 1.723835, 30.365319], [0.629534, 4.537947, 1.035283], [7.97233, 1.988672, 1.277665], [6.496674, 0.508601, 3.418405], [0.621112, 3.298176, 3.39646], [7.957879, 2.043058, 5.49982], [0.61884, 4.550116, 5.821169], [6.487328, 0.846115, 7.715016], [7.911641, 2.939798, 23.303705], [6.44107, 1.340033, 21.420553], [0.573891, 4.17673, 21.051617], [7.911095, 2.5466, 19.194647], [-0.888151, 5.391135, 18.823323], [0.581937, 3.751582, 16.972854], [7.925822, 1.310159, 16.600582], [-0.877382, 4.957212, 14.749581], [6.467873, 2.515703, 14.376343], [7.935917, 0.874963, 12.524942], [-0.862655, 3.720313, 12.153274], [6.476749, 2.087387, 10.292734], [0.611608, 4.925378, 9.933702], [-0.855346, 3.313285, 8.054534]]}, "relaxed_by_dft_angstrom": {"symbols": ["Ti", "Ti", "Ti", "Ti", "Ti", "Ti", "Ti", "Ti", "Ti", "Ti", "Ti", "Ti", "Ti", "Ti", "Ti", "Ti", "Ti", "Ti", "Ti", "Ti", "Ti", "Ti", "Ti", "Ti", "Ti", "Ti", "Ti", "Ti", "Ti", "Ti", "Ti", "Ti", "Ti", "Ti", "Ti", "Ti", "Ti", "Ti", "Ti", "Ti", "Ti", "Ti", "Ti", "Ti", "Ti", "Ti", "Ti", "Ti", "Ti", "Ti", "Ti", "Ti", "Ti", "Ti", "Ti", "Ti", "Ti", "Ti", "Ti", "Ti", "Ta", "Ti", "Ti", "Ti", "Ti", "Ti", "Ti", "Ti", "Ti", "Ti", "Ti", "Ti", "Ti", "Ti", "Ti", "Ti", "Ti", "Ti", "Ti", "Ti", "Ti", "Ti", "Ti", "Ti"], "cell": [[8.8053, 0.0, 0.0], [-1.46755, 5.287906, 0.0], [-0.073378, 0.969449, 31.313173]], "positions": [[3.497344, 5.41267, 23.640393], [3.495967, 1.703327, 25.544511], [2.019367, 4.216985, 25.833109], [0.587864, 2.952388, 27.969003], [3.499114, 5.751921, 27.935173], [2.010771, 4.273832, 30.112743], [0.564248, 1.703919, 30.360505], [3.558938, 4.538196, 0.999997], [2.091118, 1.996662, 1.279737], [0.622381, 0.512665, 3.42325], [3.557476, 3.308346, 3.388339], [2.0878, 2.047172, 5.499848], [3.551956, 4.555139, 5.817004], [0.615535, 0.849755, 7.715496], [2.038312, 2.938906, 23.288632], [0.570787, 1.327165, 21.416694], [3.511745, 4.173672, 21.059739], [2.046749, 2.540957, 19.19664], [2.051629, 5.38568, 18.825274], [3.519731, 3.749257, 16.972648], [2.057846, 1.308389, 16.601479], [2.058894, 4.95742, 14.750775], [0.596796, 2.516867, 14.377933], [2.065171, 0.878135, 12.526121], [2.071125, 3.723132, 12.154637], [0.604705, 2.091175, 10.295234], [3.54485, 4.929896, 9.934904], [2.078783, 3.318029, 8.055094], [6.432123, 5.406504, 23.638647], [6.432396, 1.698085, 25.542062], [4.966011, 4.211972, 25.859435], [3.469085, 2.968788, 27.971192], [6.414626, 5.755362, 27.934018], [4.960982, 4.264793, 30.085798], [3.482653, 1.727229, 30.352295], [6.495156, 4.528397, 1.000957], [5.024257, 2.002167, 1.273651], [3.555541, 0.517936, 3.427175], [6.495901, 3.30319, 3.391321], [5.024098, 2.048896, 5.498901], [6.486481, 4.553856, 5.817558], [3.550386, 0.849863, 7.71379], [4.969695, 2.941948, 23.301246], [3.504869, 1.333262, 21.413975], [6.447866, 4.169771, 21.0578], [4.97914, 2.541074, 19.196654], [4.986315, 5.386643, 18.826479], [6.454528, 3.749259, 16.973087], [4.993303, 1.308775, 16.601466], [4.99328, 4.95768, 14.750003], [3.53192, 2.516587, 14.377899], [5.000212, 0.878323, 12.525844], [5.005793, 3.723463, 12.154041], [3.539478, 2.09103, 10.294578], [6.480118, 4.929754, 9.935155], [5.013511, 3.317557, 8.055572], [0.571529, 5.409629, 23.622818], [0.570647, 1.683207, 25.533183], [-0.904048, 4.188453, 25.861514], [6.428884, 2.966554, 27.970953], [0.564934, 5.713774, 27.93389], [-0.904211, 4.242021, 30.082279], [6.422665, 1.72408, 30.35671], [0.632706, 4.541818, 1.021886], [7.967064, 1.994764, 1.27661], [6.494028, 0.511496, 3.420795], [0.623769, 3.29912, 3.392061], [7.956685, 2.046894, 5.500974], [0.615889, 4.55415, 5.817588], [6.485689, 0.8495, 7.714857], [7.911269, 2.938104, 23.297401], [6.442668, 1.332251, 21.41786], [0.576278, 4.166082, 21.052253], [7.914363, 2.540471, 19.194124], [-0.884282, 5.386032, 18.824987], [0.584047, 3.74892, 16.974435], [7.927537, 1.3083, 16.599895], [-0.876289, 4.957603, 14.750615], [6.466583, 2.517201, 14.377549], [7.935454, 0.877931, 12.526677], [-0.864146, 3.723469, 12.154631], [6.474759, 2.090817, 10.295222], [0.609997, 4.929525, 9.935053], [-0.856709, 3.317872, 8.055633]]}}, {"cell": "(10-11) twin boundary with one Ta", "site": "in place of one Ti, 0.1 Å from site 5, with like sites only 2.82 Å apart, 12 neighbours at 2.74–3.04 Å and the next at 3.98", "energy_from_the_grain_eV": -0.041, "k_mesh": [4, 6, 1], "energy_eV": -217805.79518546516, "stress_GPa": [[1.998, 0.0048, -0.1109], [0.0048, -0.5353, 0.2953], [-0.1109, 0.2953, -0.6059]], "total_site_moment_bohr_magnetons": 0.0, "start_made_by": "relaxation in the learned potential PET-MAD", "start_angstrom": {"symbols": ["Ti", "Ti", "Ti", "Ti", "Ti", "Ta", "Ti", "Ti", "Ti", "Ti", "Ti", "Ti", "Ti", "Ti", "Ti", "Ti", "Ti", "Ti", "Ti", "Ti", "Ti", "Ti", "Ti", "Ti", "Ti", "Ti", "Ti", "Ti", "Ti", "Ti", "Ti", "Ti", "Ti", "Ti", "Ti", "Ti", "Ti", "Ti", "Ti", "Ti", "Ti", "Ti", "Ti", "Ti", "Ti", "Ti", "Ti", "Ti", "Ti", "Ti", "Ti", "Ti", "Ti", "Ti", "Ti", "Ti", "Ti", "Ti", "Ti", "Ti", "Ti", "Ti", "Ti", "Ti", "Ti", "Ti", "Ti", "Ti", "Ti", "Ti", "Ti", "Ti", "Ti", "Ti", "Ti", "Ti", "Ti", "Ti", "Ti", "Ti", "Ti", "Ti", "Ti", "Ti"], "cell": [[8.8053, 0.0, 0.0], [-1.46755, 5.287906, 0.0], [-0.073378, 0.969449, 31.313173]], "positions": [[3.496596, 5.417732, 23.632795], [3.496599, 1.705356, 25.543], [2.028274, 4.216297, 25.819542], [0.575851, 2.955383, 27.981294], [3.47669, 5.763834, 27.922269], [2.020121, 4.287383, 30.115106], [0.565319, 1.717795, 30.359445], [3.548008, 4.537913, 1.006687], [2.10025, 1.981904, 1.277448], [0.625387, 0.504757, 3.431997], [3.554738, 3.302278, 3.393992], [2.088606, 2.042334, 5.502562], [3.554952, 4.549455, 5.82199], [0.618023, 0.844478, 7.717165], [2.034389, 2.946024, 23.286561], [0.56653, 1.337734, 21.414796], [3.509763, 4.175753, 21.054562], [2.042264, 2.543285, 19.197269], [2.047916, 5.38841, 18.822524], [3.51731, 3.74833, 16.974343], [2.055769, 1.307546, 16.600211], [2.057144, 4.954022, 14.751879], [0.597725, 2.513414, 14.377675], [2.066553, 0.872255, 12.527719], [2.073559, 3.71837, 12.155142], [0.606275, 2.085321, 10.296548], [3.547394, 4.923765, 9.937048], [2.082071, 3.311807, 8.059339], [6.434736, 5.412635, 23.638421], [6.433452, 1.706852, 25.533361], [4.960988, 4.214949, 25.857732], [3.467986, 2.99746, 27.967881], [6.432817, 5.753296, 27.930474], [4.954213, 4.270679, 30.077714], [3.477437, 1.727891, 30.327498], [6.501082, 4.5286, 0.998722], [5.028937, 2.003511, 1.282735], [3.562538, 0.510185, 3.438564], [6.4936, 3.296132, 3.388606], [5.02785, 2.043309, 5.503411], [6.489122, 4.54826, 5.818812], [3.553946, 0.84478, 7.716352], [4.967618, 2.948485, 23.297815], [3.504968, 1.33751, 21.412179], [6.443981, 4.174716, 21.058881], [4.978075, 2.543228, 19.196203], [4.983691, 5.389152, 18.825358], [6.451957, 3.747877, 16.973315], [4.991711, 1.307884, 16.600346], [4.992834, 4.95321, 14.75095], [3.532368, 2.513145, 14.377868], [5.001554, 0.872118, 12.528427], [5.008248, 3.718095, 12.155203], [3.541908, 2.085098, 10.295606], [6.483094, 4.923152, 9.936988], [5.016779, 3.311469, 8.05847], [0.562704, 5.417022, 23.635348], [0.562724, 1.699483, 25.540282], [-0.910245, 4.209386, 25.858637], [6.423014, 2.958037, 27.966652], [0.579653, 5.719631, 27.906133], [-0.90582, 4.260357, 30.078654], [6.431937, 1.735816, 30.365697], [0.63972, 4.516075, 1.013706], [7.962065, 1.992, 1.277286], [6.496803, 0.505848, 3.42451], [0.623177, 3.297655, 3.396973], [7.959319, 2.0404, 5.501821], [0.61819, 4.548369, 5.82215], [6.488231, 0.844407, 7.718854], [7.90792, 2.943761, 23.301349], [6.439481, 1.338053, 21.417763], [0.57162, 4.175525, 21.055648], [7.91193, 2.543067, 19.195899], [-0.887292, 5.38863, 18.824621], [0.581481, 3.748502, 16.974086], [7.926273, 1.307627, 16.601057], [-0.877479, 4.954443, 14.751534], [6.468184, 2.513194, 14.377658], [7.93617, 0.872294, 12.52759], [-0.862036, 3.717982, 12.155534], [6.47746, 2.085029, 10.296326], [0.612208, 4.923498, 9.935964], [-0.854468, 3.311146, 8.05743]]}, "relaxed_by_dft_angstrom": {"symbols": ["Ti", "Ti", "Ti", "Ti", "Ti", "Ta", "Ti", "Ti", "Ti", "Ti", "Ti", "Ti", "Ti", "Ti", "Ti", "Ti", "Ti", "Ti", "Ti", "Ti", "Ti", "Ti", "Ti", "Ti", "Ti", "Ti", "Ti", "Ti", "Ti", "Ti", "Ti", "Ti", "Ti", "Ti", "Ti", "Ti", "Ti", "Ti", "Ti", "Ti", "Ti", "Ti", "Ti", "Ti", "Ti", "Ti", "Ti", "Ti", "Ti", "Ti", "Ti", "Ti", "Ti", "Ti", "Ti", "Ti", "Ti", "Ti", "Ti", "Ti", "Ti", "Ti", "Ti", "Ti", "Ti", "Ti", "Ti", "Ti", "Ti", "Ti", "Ti", "Ti", "Ti", "Ti", "Ti", "Ti", "Ti", "Ti", "Ti", "Ti", "Ti", "Ti", "Ti", "Ti"], "cell": [[8.8053, 0.0, 0.0], [-1.46755, 5.287906, 0.0], [-0.073378, 0.969449, 31.313173]], "positions": [[3.497219, 5.413075, 23.637171], [3.500882, 1.705672, 25.533145], [2.030776, 4.207125, 25.836155], [0.575083, 2.960555, 27.983907], [3.484455, 5.759114, 27.914493], [2.02027, 4.286138, 30.140511], [0.567929, 1.697681, 30.358572], [3.551763, 4.542089, 1.009438], [2.09429, 1.974617, 1.290688], [0.614551, 0.51197, 3.433655], [3.56124, 3.302282, 3.389504], [2.086715, 2.047915, 5.497949], [3.553397, 4.553897, 5.820601], [0.615272, 0.850183, 7.715641], [2.037794, 2.9385, 23.287035], [0.568795, 1.329616, 21.415996], [3.513011, 4.170202, 21.057209], [2.043753, 2.539255, 19.199906], [2.049789, 5.384065, 18.826125], [3.51901, 3.746147, 16.975403], [2.057545, 1.305567, 16.603115], [2.058132, 4.954276, 14.752041], [0.596728, 2.513554, 14.378992], [2.065151, 0.87521, 12.527], [2.071272, 3.720439, 12.155826], [0.604794, 2.089399, 10.296165], [3.545205, 4.928143, 9.936559], [2.07933, 3.317566, 8.055848], [6.437519, 5.408567, 23.63888], [6.434337, 1.706877, 25.529306], [4.962879, 4.216916, 25.860413], [3.480697, 2.983062, 27.969274], [6.430349, 5.753598, 27.921794], [4.966114, 4.264955, 30.069951], [3.478129, 1.735435, 30.344577], [6.499413, 4.529509, 1.001225], [5.023155, 2.008483, 1.261933], [3.566498, 0.511916, 3.441735], [6.495558, 3.298426, 3.38436], [5.026877, 2.048137, 5.502975], [6.486437, 4.554412, 5.815746], [3.551263, 0.849983, 7.714576], [4.96867, 2.946354, 23.299859], [3.507793, 1.330242, 21.416894], [6.445396, 4.171125, 21.056614], [4.979112, 2.538884, 19.196857], [4.985447, 5.384972, 18.828288], [6.453277, 3.746496, 16.975236], [4.992878, 1.305443, 16.601839], [4.993266, 4.9542, 14.751575], [3.531349, 2.513628, 14.37942], [5.000036, 0.875339, 12.527596], [5.005919, 3.720612, 12.155545], [3.53977, 2.088998, 10.296007], [6.480928, 4.927918, 9.937536], [5.01531, 3.316519, 8.057982], [0.566205, 5.407076, 23.640212], [0.564357, 1.706946, 25.534441], [-0.909465, 4.212244, 25.859847], [6.428149, 2.958405, 27.966759], [0.566884, 5.74734, 27.906439], [-0.914561, 4.246581, 30.068559], [6.421162, 1.718268, 30.353335], [0.636102, 4.516602, 1.007982], [7.96374, 1.991642, 1.264183], [6.492349, 0.510913, 3.421939], [0.621306, 3.30356, 3.393357], [7.956884, 2.048028, 5.501635], [0.616441, 4.554437, 5.822775], [6.487031, 0.848515, 7.71773], [7.910268, 2.944428, 23.298717], [6.439953, 1.332156, 21.420929], [0.574194, 4.168988, 21.057017], [7.914742, 2.538298, 19.19749], [-0.884338, 5.384046, 18.825502], [0.583784, 3.745931, 16.97503], [7.92669, 1.305622, 16.601571], [-0.876617, 4.954217, 14.752447], [6.466835, 2.513832, 14.379138], [7.935588, 0.875189, 12.528238], [-0.863786, 3.720734, 12.156449], [6.475288, 2.089006, 10.297269], [0.610266, 4.928199, 9.935484], [-0.857485, 3.317392, 8.056843]]}}, {"cell": "(10-11) twin boundary with one Ta", "site": "in place of one Ti, 0.0 Å from site 7, with like sites only 2.94 Å apart, 12 neighbours at 2.84–2.96 Å and the next at 4.05", "energy_from_the_grain_eV": -0.015, "k_mesh": [4, 6, 1], "energy_eV": -217805.76928579455, "stress_GPa": [[1.9227, 0.0033, -0.0996], [0.0033, -0.523, 0.2583], [-0.0996, 0.2583, -0.6048]], "total_site_moment_bohr_magnetons": 0.0, "start_made_by": "relaxation in the learned potential PET-MAD", "start_angstrom": {"symbols": ["Ti", "Ti", "Ti", "Ti", "Ti", "Ti", "Ti", "Ti", "Ti", "Ti", "Ti", "Ti", "Ti", "Ti", "Ti", "Ti", "Ti", "Ti", "Ti", "Ti", "Ti", "Ti", "Ti", "Ti", "Ti", "Ti", "Ti", "Ti", "Ti", "Ti", "Ti", "Ti", "Ti", "Ti", "Ti", "Ti", "Ti", "Ti", "Ti", "Ti", "Ti", "Ti", "Ti", "Ti", "Ti", "Ti", "Ti", "Ti", "Ti", "Ti", "Ti", "Ti", "Ti", "Ti", "Ti", "Ti", "Ta", "Ti", "Ti", "Ti", "Ti", "Ti", "Ti", "Ti", "Ti", "Ti", "Ti", "Ti", "Ti", "Ti", "Ti", "Ti", "Ti", "Ti", "Ti", "Ti", "Ti", "Ti", "Ti", "Ti", "Ti", "Ti", "Ti", "Ti"], "cell": [[8.8053, 0.0, 0.0], [-1.46755, 5.287906, 0.0], [-0.073378, 0.969449, 31.313173]], "positions": [[3.487936, 5.421824, 23.641933], [3.484821, 1.730332, 25.545441], [2.006849, 4.253022, 25.856784], [0.55225, 2.969443, 27.975843], [3.489653, 5.761194, 27.94224], [2.027238, 4.26463, 30.087927], [0.548491, 1.733572, 30.370593], [3.561485, 4.532238, 1.000072], [2.092848, 2.000611, 1.284203], [0.625879, 0.510563, 3.420805], [3.556577, 3.303796, 3.390731], [2.089126, 2.041834, 5.497894], [3.55335, 4.549503, 5.814532], [0.618104, 0.842981, 7.713064], [2.024272, 2.95073, 23.313369], [0.578381, 1.323698, 21.402249], [3.518893, 4.174214, 21.049789], [2.045994, 2.538824, 19.186109], [2.049325, 5.382071, 18.823607], [3.52058, 3.743169, 16.969128], [2.059592, 1.30081, 16.594911], [2.059736, 4.948055, 14.746499], [0.598852, 2.507256, 14.373711], [2.067906, 0.867489, 12.523404], [2.074534, 3.713442, 12.150876], [0.6073, 2.082219, 10.291518], [3.547739, 4.920225, 9.933203], [2.081973, 3.310338, 8.053044], [6.441786, 5.42238, 23.645283], [6.428574, 1.714825, 25.543208], [4.957374, 4.226411, 25.860547], [3.47912, 2.970228, 27.967706], [6.434744, 5.755067, 27.939198], [4.957301, 4.265098, 30.079675], [3.493357, 1.736743, 30.364805], [6.495749, 4.531838, 1.001935], [5.02891, 2.000523, 1.277054], [3.561415, 0.509827, 3.420051], [6.489391, 3.304161, 3.392069], [5.023972, 2.041904, 5.499349], [6.488784, 4.54975, 5.816292], [3.553271, 0.842621, 7.713701], [4.984355, 2.960346, 23.297623], [3.499011, 1.340622, 21.416255], [6.437029, 4.169659, 21.055005], [4.98048, 2.534912, 19.192797], [4.987998, 5.379051, 18.826086], [6.454451, 3.738959, 16.970504], [4.993559, 1.300722, 16.5969], [4.995181, 4.947077, 14.74622], [3.534542, 2.507092, 14.373477], [5.003415, 0.867445, 12.52345], [5.009548, 3.713162, 12.151041], [3.542589, 2.081861, 10.290931], [6.483263, 4.919777, 9.932241], [5.01633, 3.309843, 8.053208], [0.555151, 5.434269, 23.622148], [0.577104, 1.689918, 25.586405], [-0.899671, 4.218418, 25.846748], [6.425072, 2.963909, 27.969363], [0.551987, 5.751934, 27.988842], [-0.920367, 4.263792, 30.092949], [6.424476, 1.733886, 30.366532], [0.626245, 4.533227, 0.995673], [7.962876, 1.999065, 1.28477], [6.494236, 0.510978, 3.421631], [0.62026, 3.305656, 3.390483], [7.959677, 2.041699, 5.497725], [0.618142, 4.550085, 5.814676], [6.487274, 0.842779, 7.713574], [7.909014, 2.948785, 23.291909], [6.439172, 1.33424, 21.419457], [0.584299, 4.160588, 21.054964], [7.915907, 2.533968, 19.193193], [-0.882045, 5.378483, 18.817541], [0.584723, 3.741227, 16.9691], [7.928082, 1.299566, 16.598608], [-0.875585, 4.948475, 14.747686], [6.470066, 2.506722, 14.374395], [7.937726, 0.867622, 12.522432], [-0.861336, 3.712929, 12.151756], [6.47836, 2.081928, 10.290608], [0.612285, 4.919717, 9.932499], [-0.853828, 3.310003, 8.052206]]}, "relaxed_by_dft_angstrom": {"symbols": ["Ti", "Ti", "Ti", "Ti", "Ti", "Ti", "Ti", "Ti", "Ti", "Ti", "Ti", "Ti", "Ti", "Ti", "Ti", "Ti", "Ti", "Ti", "Ti", "Ti", "Ti", "Ti", "Ti", "Ti", "Ti", "Ti", "Ti", "Ti", "Ti", "Ti", "Ti", "Ti", "Ti", "Ti", "Ti", "Ti", "Ti", "Ti", "Ti", "Ti", "Ti", "Ti", "Ti", "Ti", "Ti", "Ti", "Ti", "Ti", "Ti", "Ti", "Ti", "Ti", "Ti", "Ti", "Ti", "Ti", "Ta", "Ti", "Ti", "Ti", "Ti", "Ti", "Ti", "Ti", "Ti", "Ti", "Ti", "Ti", "Ti", "Ti", "Ti", "Ti", "Ti", "Ti", "Ti", "Ti", "Ti", "Ti", "Ti", "Ti", "Ti", "Ti", "Ti", "Ti"], "cell": [[8.8053, 0.0, 0.0], [-1.46755, 5.287906, 0.0], [-0.073378, 0.969449, 31.313173]], "positions": [[3.508602, 5.410247, 23.650474], [3.493054, 1.73632, 25.548089], [2.017638, 4.242558, 25.865827], [0.557657, 2.971564, 27.9679], [3.493052, 5.755734, 27.952557], [2.024075, 4.265894, 30.091537], [0.551164, 1.732139, 30.361977], [3.559775, 4.533975, 0.99992], [2.089678, 2.000927, 1.278287], [0.621152, 0.514093, 3.421097], [3.558516, 3.306726, 3.389447], [2.087363, 2.047059, 5.495824], [3.551537, 4.553094, 5.815686], [0.615587, 0.847471, 7.711791], [2.028165, 2.949556, 23.300219], [0.576125, 1.313065, 21.39911], [3.514485, 4.171964, 21.058039], [2.053372, 2.532838, 19.189412], [2.053188, 5.380339, 18.826018], [3.521588, 3.743859, 16.971684], [2.062724, 1.300062, 16.596752], [2.061841, 4.949145, 14.747335], [0.597783, 2.509452, 14.374517], [2.067208, 0.871329, 12.523644], [2.07262, 3.716341, 12.1517], [0.605956, 2.085941, 10.291894], [3.545671, 4.924876, 9.931905], [2.078995, 3.31505, 8.051976], [6.426031, 5.404706, 23.656942], [6.429347, 1.712532, 25.551188], [4.962693, 4.225832, 25.862935], [3.490614, 2.962558, 27.975519], [6.430171, 5.75046, 27.946851], [4.957956, 4.265476, 30.085074], [3.489391, 1.732989, 30.36631], [6.495973, 4.535096, 1.000006], [5.026823, 2.003075, 1.277049], [3.556286, 0.515113, 3.419628], [6.492384, 3.307254, 3.388986], [5.022277, 2.047096, 5.496631], [6.485809, 4.553596, 5.815153], [3.550368, 0.847281, 7.711378], [4.976459, 2.93701, 23.307129], [3.503602, 1.334376, 21.413655], [6.446522, 4.16249, 21.065255], [4.982707, 2.532498, 19.197604], [4.993356, 5.377914, 18.82808], [6.455486, 3.742335, 16.966416], [4.995278, 1.301799, 16.599215], [4.995245, 4.950583, 14.746103], [3.534482, 2.509066, 14.376229], [5.001656, 0.87199, 12.522172], [5.006481, 3.716686, 12.15078], [3.540652, 2.08595, 10.291381], [6.480812, 4.925106, 9.931835], [5.014257, 3.315318, 8.052455], [0.552986, 5.419126, 23.622797], [0.568271, 1.714826, 25.56486], [-0.905304, 4.220812, 25.850827], [6.429202, 2.959794, 27.97285], [0.551982, 5.753494, 27.974554], [-0.916287, 4.264701, 30.089526], [6.422643, 1.730357, 30.364281], [0.625092, 4.534485, 0.999211], [7.96085, 2.002727, 1.278388], [6.491254, 0.516212, 3.419772], [0.622997, 3.305525, 3.388251], [7.956889, 2.047688, 5.496138], [0.616686, 4.552641, 5.815072], [6.485652, 0.847259, 7.711879], [7.915898, 2.924937, 23.289197], [6.439279, 1.329077, 21.414364], [0.583404, 4.147578, 21.042434], [7.909683, 2.533793, 19.19148], [-0.884561, 5.377327, 18.813379], [0.587983, 3.74009, 16.971979], [7.928331, 1.299569, 16.597457], [-0.874247, 4.950176, 14.748064], [6.468841, 2.509763, 14.372991], [7.937492, 0.871059, 12.522927], [-0.862633, 3.716963, 12.151925], [6.475966, 2.0862, 10.292095], [0.610394, 4.924705, 9.932449], [-0.855948, 3.315166, 8.052235]]}}, {"cell": "clean Σ7(0001) twist boundary", "k_mesh": [5, 5, 1], "energy_eV": -210364.32520815844, "stress_GPa": [[0.4088, 0.0046, 0.0438], [0.0046, 0.4026, -0.0083], [0.0438, -0.0083, -0.0734]], "total_site_moment_bohr_magnetons": 0.0, "start_made_by": "relaxation in the learned potential PET-MAD", "start_angstrom": {"symbols": ["Ti", "Ti", "Ti", "Ti", "Ti", "Ti", "Ti", "Ti", "Ti", "Ti", "Ti", "Ti", "Ti", "Ti", "Ti", "Ti", "Ti", "Ti", "Ti", "Ti", "Ti", "Ti", "Ti", "Ti", "Ti", "Ti", "Ti", "Ti", "Ti", "Ti", "Ti", "Ti", "Ti", "Ti", "Ti", "Ti", "Ti", "Ti", "Ti", "Ti", "Ti", "Ti", "Ti", "Ti", "Ti", "Ti", "Ti", "Ti", "Ti", "Ti", "Ti", "Ti", "Ti", "Ti", "Ti", "Ti", "Ti", "Ti", "Ti", "Ti", "Ti", "Ti", "Ti", "Ti", "Ti", "Ti", "Ti", "Ti", "Ti", "Ti", "Ti", "Ti", "Ti", "Ti", "Ti", "Ti", "Ti", "Ti", "Ti", "Ti", "Ti", "Ti", "Ti", "Ti"], "cell": [[7.33775, 2.541871, 0.0], [1.46755, 7.625613, 0.0], [-0.807153, 4.109358, 27.962689]], "positions": [[0.026623, 4.550749, 22.176398], [5.825414, 6.242931, 24.492771], [1.443164, 7.153359, 22.154396], [-0.039264, 6.23098, 24.472934], [2.839313, 9.519885, 22.172895], [1.373653, 8.772107, 24.494245], [2.772875, 4.527202, 22.146873], [2.87773, 11.276286, 24.491378], [4.385766, 6.988224, 22.151148], [2.867953, 6.221687, 24.470263], [5.801226, 9.612466, 22.259482], [4.328165, 8.735731, 24.47146], [7.204472, 12.22364, 22.175711], [5.783534, 11.327519, 24.471704], [-0.05712, 4.52746, 26.816563], [8.087363, 9.731562, 1.180415], [1.414667, 7.071048, 26.822029], [0.752149, 2.10999, 1.174958], [2.874695, 9.606024, 26.821847], [2.220345, 4.650887, 1.187647], [4.339095, 12.153985, 26.8162], [3.68633, 7.198532, 1.180938], [4.343913, 7.060491, 26.81604], [3.691148, 2.105037, 1.180778], [5.809898, 9.608135, 26.809331], [5.155548, 4.652999, 1.175131], [7.278094, 12.149033, 26.82202], [6.615577, 7.187975, 1.174949], [2.20483, 8.016091, 3.504207], [8.003621, 9.708273, 5.82058], [2.246709, 2.931503, 3.525274], [0.825771, 2.035382, 5.821267], [3.702078, 5.523291, 3.525518], [2.229017, 4.646557, 5.737496], [5.16229, 8.037336, 3.526715], [3.644477, 7.270799, 5.84583], [5.152513, 2.982736, 3.5056], [5.257368, 9.73182, 5.850105], [6.65659, 5.486916, 3.502733], [5.19093, 4.739137, 5.824083], [8.069507, 8.028043, 3.524044], [6.587079, 7.105664, 5.842582], [1.187914, 5.883676, 19.805427], [6.852117, 8.249996, 17.506863], [4.00826, 4.930708, 19.802612], [2.271343, 4.645324, 17.484077], [0.864103, 8.848567, 19.831449], [6.462654, 11.196822, 17.506618], [3.422934, 7.851151, 19.801925], [1.804136, 7.528878, 17.486944], [6.150036, 6.64869, 19.827175], [4.536603, 6.490963, 17.485551], [3.073543, 10.793614, 19.823926], [-0.062819, 2.831692, 17.508059], [5.809677, 9.610839, 19.71884], [4.107738, 9.386911, 17.505388], [1.18703, 5.976793, 15.156475], [6.843214, 8.282229, 12.840503], [3.912207, 4.888755, 15.156302], [2.230226, 4.648986, 12.827987], [8.110665, 11.428146, 15.162122], [6.428339, 11.178031, 12.840684], [3.492051, 7.798444, 15.161759], [1.814521, 7.558761, 12.834696], [6.215722, 6.700261, 15.162282], [4.538192, 6.460579, 12.835219], [1.601905, 3.080992, 15.156294], [-0.080422, 2.830876, 12.834856], [5.800017, 9.610037, 15.168991], [4.118037, 9.370268, 12.840676], [1.178126, 6.009026, 10.490115], [6.842329, 8.375347, 8.191551], [3.922505, 4.872112, 10.49159], [2.220566, 4.648183, 8.278138], [8.093062, 11.42733, 10.488919], [4.9567, 3.465408, 8.173052], [3.493641, 7.768059, 10.511427], [1.880207, 7.610332, 8.169803], [6.226108, 6.730145, 10.510034], [4.607309, 6.407872, 8.195053], [1.567589, 3.0622, 10.49036], [7.16614, 5.410455, 8.165529], [5.7589, 9.613698, 10.512901], [4.021983, 9.328314, 8.194366]]}, "relaxed_by_dft_angstrom": {"symbols": ["Ti", "Ti", "Ti", "Ti", "Ti", "Ti", "Ti", "Ti", "Ti", "Ti", "Ti", "Ti", "Ti", "Ti", "Ti", "Ti", "Ti", "Ti", "Ti", "Ti", "Ti", "Ti", "Ti", "Ti", "Ti", "Ti", "Ti", "Ti", "Ti", "Ti", "Ti", "Ti", "Ti", "Ti", "Ti", "Ti", "Ti", "Ti", "Ti", "Ti", "Ti", "Ti", "Ti", "Ti", "Ti", "Ti", "Ti", "Ti", "Ti", "Ti", "Ti", "Ti", "Ti", "Ti", "Ti", "Ti", "Ti", "Ti", "Ti", "Ti", "Ti", "Ti", "Ti", "Ti", "Ti", "Ti", "Ti", "Ti", "Ti", "Ti", "Ti", "Ti", "Ti", "Ti", "Ti", "Ti", "Ti", "Ti", "Ti", "Ti", "Ti", "Ti", "Ti", "Ti"], "cell": [[7.33775, 2.541871, 0.0], [1.46755, 7.625613, 0.0], [-0.807153, 4.109358, 27.962689]], "positions": [[0.007538, 4.531087, 22.194856], [5.830472, 6.239214, 24.503041], [1.451933, 7.139139, 22.212168], [-0.025719, 6.205534, 24.46635], [2.840224, 9.545436, 22.193443], [1.378052, 8.770845, 24.504069], [2.784829, 4.533236, 22.210653], [2.882158, 11.272352, 24.502992], [4.376082, 6.989799, 22.211891], [2.869798, 6.218972, 24.490351], [5.806058, 9.609981, 22.290383], [4.308313, 8.737464, 24.465899], [7.233891, 12.211301, 22.194242], [5.804477, 11.345759, 24.466899], [-0.050602, 4.526741, 26.825124], [8.080845, 9.732282, 1.171854], [1.408092, 7.073894, 26.839852], [0.749481, 2.105907, 1.159146], [2.868053, 9.599207, 26.83786], [2.221505, 4.652288, 1.194995], [4.342495, 12.149384, 26.834923], [3.684075, 7.195319, 1.170644], [4.346168, 7.063703, 26.826334], [3.687748, 2.109639, 1.162055], [5.808738, 9.606734, 26.801983], [5.16219, 4.659815, 1.159118], [7.280762, 12.153115, 26.837832], [6.622151, 7.185128, 1.157126], [2.199771, 8.019809, 3.493937], [8.022705, 9.727936, 5.802122], [2.225766, 2.913264, 3.530079], [0.796352, 2.047722, 5.802736], [3.72193, 5.521559, 3.531079], [2.224185, 4.649041, 5.706595], [5.160445, 8.040051, 3.506627], [3.654161, 7.269223, 5.785087], [5.148085, 2.986671, 3.493986], [5.245414, 9.725786, 5.786325], [6.652191, 5.488178, 3.492909], [5.190019, 4.713587, 5.803535], [8.055962, 8.053489, 3.530628], [6.578311, 7.119883, 5.78481], [1.196551, 5.907739, 19.784879], [6.871194, 8.244237, 17.512423], [3.976363, 4.930169, 19.78408], [2.26679, 4.645786, 17.474254], [0.855242, 8.858607, 19.767669], [6.449977, 11.221532, 17.511423], [3.433357, 7.825809, 19.783466], [1.798564, 7.526868, 17.47533], [6.159613, 6.646559, 19.766432], [4.530526, 6.489388, 17.475281], [3.060123, 10.783664, 19.766154], [-0.06554, 2.829856, 17.487971], [5.804268, 9.610326, 19.68794], [4.085717, 9.368309, 17.511972], [1.190667, 5.967999, 15.140462], [6.839576, 8.291023, 12.856516], [3.911244, 4.893536, 15.140491], [2.229669, 4.650717, 12.820639], [8.1058, 11.425136, 15.143399], [6.421177, 11.177827, 12.858508], [3.485732, 7.800195, 15.153199], [1.815423, 7.554941, 12.844989], [6.21482, 6.704081, 15.151989], [4.544511, 6.458828, 12.843779], [1.609066, 3.081195, 15.13847], [-0.075557, 2.833887, 12.853579], [5.800575, 9.608305, 15.176339], [4.118999, 9.365486, 12.856487], [1.159049, 6.014785, 10.484555], [6.833692, 8.351283, 8.212099], [3.944527, 4.890713, 10.485006], [2.225975, 4.648697, 8.309038], [8.095783, 11.429166, 10.509007], [4.970121, 3.475358, 8.230824], [3.499718, 7.769634, 10.521697], [1.87063, 7.612464, 8.230546], [6.23168, 6.732154, 10.521648], [4.596886, 6.433213, 8.213512], [1.580266, 3.03749, 10.485555], [7.175001, 5.400415, 8.229309], [5.763454, 9.613237, 10.522724], [4.05388, 9.328853, 8.212898]]}}, {"cell": "Σ7(0001) twist boundary with one Ta", "site": "in place of one Ti, 0.1 Å from site 2, with like sites only 2.93 Å apart, 12 neighbours at 2.74–3.10 Å and the next at 3.89", "energy_from_the_grain_eV": -0.173, "k_mesh": [5, 5, 1], "energy_eV": -217804.1069568058, "stress_GPa": [[0.3744, 0.0297, 0.1343], [0.0297, 0.3475, -0.0116], [0.1343, -0.0116, -0.1303]], "total_site_moment_bohr_magnetons": 0.0, "start_made_by": "relaxation in the learned potential PET-MAD", "start_angstrom": {"symbols": ["Ti", "Ti", "Ti", "Ti", "Ti", "Ti", "Ti", "Ti", "Ti", "Ti", "Ti", "Ti", "Ti", "Ti", "Ti", "Ti", "Ti", "Ti", "Ti", "Ti", "Ti", "Ti", "Ti", "Ti", "Ti", "Ti", "Ti", "Ti", "Ti", "Ti", "Ti", "Ti", "Ti", "Ti", "Ti", "Ti", "Ti", "Ti", "Ti", "Ti", "Ti", "Ti", "Ti", "Ti", "Ti", "Ti", "Ti", "Ti", "Ti", "Ti", "Ti", "Ti", "Ti", "Ti", "Ti", "Ti", "Ti", "Ti", "Ti", "Ti", "Ti", "Ti", "Ti", "Ti", "Ti", "Ti", "Ti", "Ti", "Ti", "Ti", "Ti", "Ti", "Ti", "Ti", "Ti", "Ti", "Ti", "Ti", "Ti", "Ti", "Ti", "Ta", "Ti", "Ti"], "cell": [[7.33775, 2.541871, 0.0], [1.46755, 7.625613, 0.0], [-0.807153, 4.109358, 27.962689]], "positions": [[0.013959, 4.526494, 22.199325], [5.842717, 6.234031, 24.507775], [1.463042, 7.135735, 22.215015], [-0.012377, 6.200583, 24.470265], [2.850751, 9.539488, 22.198707], [1.390333, 8.766459, 24.508202], [2.79204, 4.528888, 22.217662], [2.895555, 11.266711, 24.508239], [4.386063, 6.98513, 22.215697], [2.881681, 6.214344, 24.496092], [5.816948, 9.607509, 22.29508], [4.321941, 8.731678, 24.471496], [7.242851, 12.208963, 22.198579], [5.816861, 11.341993, 24.471323], [-0.0286, 4.516033, 26.827255], [8.108155, 9.718707, 1.171548], [1.430038, 7.063988, 26.840781], [0.780905, 2.094586, 1.161228], [2.890591, 9.588647, 26.840709], [2.254411, 4.639426, 1.197187], [4.363423, 12.139172, 26.837869], [3.715787, 7.179886, 1.17447], [4.367688, 7.052009, 26.829481], [3.716636, 2.095756, 1.16825], [5.830171, 9.595461, 26.801913], [5.192741, 4.641864, 1.163779], [7.302701, 12.141864, 26.840087], [6.650769, 7.17119, 1.157486], [2.234274, 7.999287, 3.485158], [8.061053, 9.674902, 5.772506], [2.265293, 2.890686, 3.526497], [0.835539, 2.036, 5.807875], [3.77124, 5.499381, 3.537837], [2.294671, 4.617435, 5.70929], [5.199623, 8.0301, 3.51006], [3.684466, 7.250381, 5.763227], [5.179635, 2.966702, 3.506248], [5.293083, 9.689998, 5.819452], [6.68054, 5.46405, 3.476263], [5.259147, 4.690462, 5.839074], [8.105401, 8.021985, 3.524496], [6.637093, 7.089345, 5.782061], [1.193301, 5.908569, 19.790569], [6.86039, 8.249614, 17.521327], [3.976012, 4.931811, 19.790585], [2.255042, 4.650467, 17.483792], [0.854734, 8.859091, 19.772331], [6.437036, 11.227131, 17.520317], [3.430339, 7.82458, 19.790257], [1.787336, 7.530886, 17.482971], [6.16211, 6.646286, 19.772999], [4.518939, 6.49588, 17.484666], [3.061291, 10.782143, 19.774388], [-0.077719, 2.833671, 17.498143], [5.800343, 9.609417, 19.694966], [4.073118, 9.372098, 17.520473], [1.173811, 5.978559, 15.149168], [6.814235, 8.305793, 12.866506], [3.894318, 4.905956, 15.149578], [2.199912, 4.666761, 12.83084], [8.08725, 11.434222, 15.153804], [6.395786, 11.193879, 12.873537], [3.467469, 7.812781, 15.160801], [1.788581, 7.569195, 12.853375], [6.196956, 6.716756, 15.162435], [4.520944, 6.475151, 12.855842], [1.594604, 3.092634, 15.150236], [-0.101485, 2.848723, 12.875744], [5.782452, 9.619873, 15.186353], [4.089972, 9.381794, 12.865511], [1.124793, 6.054539, 10.488316], [6.781092, 8.375415, 8.197188], [3.893713, 4.91345, 10.501735], [2.167295, 4.699183, 8.308176], [8.077306, 11.452986, 10.52402], [4.909191, 3.506914, 8.279105], [3.47113, 7.778755, 10.526801], [1.822077, 7.677817, 8.214282], [6.199278, 6.747717, 10.533918], [4.559783, 6.455655, 8.213314], [1.549116, 3.066748, 10.501226], [7.143066, 5.439441, 8.221119], [5.732929, 9.625648, 10.54515], [4.016197, 9.379312, 8.223539]]}, "relaxed_by_dft_angstrom": {"symbols": ["Ti", "Ti", "Ti", "Ti", "Ti", "Ti", "Ti", "Ti", "Ti", "Ti", "Ti", "Ti", "Ti", "Ti", "Ti", "Ti", "Ti", "Ti", "Ti", "Ti", "Ti", "Ti", "Ti", "Ti", "Ti", "Ti", "Ti", "Ti", "Ti", "Ti", "Ti", "Ti", "Ti", "Ti", "Ti", "Ti", "Ti", "Ti", "Ti", "Ti", "Ti", "Ti", "Ti", "Ti", "Ti", "Ti", "Ti", "Ti", "Ti", "Ti", "Ti", "Ti", "Ti", "Ti", "Ti", "Ti", "Ti", "Ti", "Ti", "Ti", "Ti", "Ti", "Ti", "Ti", "Ti", "Ti", "Ti", "Ti", "Ti", "Ti", "Ti", "Ti", "Ti", "Ti", "Ti", "Ti", "Ti", "Ti", "Ti", "Ti", "Ti", "Ta", "Ti", "Ti"], "cell": [[7.33775, 2.541871, 0.0], [1.46755, 7.625613, 0.0], [-0.807153, 4.109358, 27.962689]], "positions": [[0.021696, 4.519765, 22.193386], [5.850108, 6.228662, 24.506438], [1.472175, 7.131814, 22.213592], [-0.00575, 6.194815, 24.471047], [2.861025, 9.53651, 22.202045], [1.396626, 8.759486, 24.506571], [2.800864, 4.52458, 22.223712], [2.900686, 11.26267, 24.509694], [4.389639, 6.982805, 22.216313], [2.887796, 6.211557, 24.49196], [5.825039, 9.599554, 22.294569], [4.330865, 8.728101, 24.473668], [7.248073, 12.201977, 22.197997], [5.823552, 11.334779, 24.472153], [-0.027057, 4.514169, 26.828725], [8.105937, 9.720473, 1.178289], [1.432711, 7.063469, 26.842333], [0.78228, 2.093551, 1.159292], [2.893252, 9.587617, 26.842602], [2.250373, 4.642643, 1.19928], [4.3654, 12.139181, 26.840431], [3.716594, 7.180024, 1.174241], [4.371445, 7.051112, 26.83147], [3.71646, 2.099002, 1.169011], [5.832886, 9.595863, 26.807767], [5.188034, 4.641374, 1.165805], [7.304991, 12.142331, 26.841304], [6.650714, 7.174942, 1.161098], [2.232493, 8.003224, 3.488999], [8.056944, 9.713452, 5.807196], [2.263059, 2.905937, 3.526955], [0.835641, 2.046612, 5.787656], [3.760118, 5.506464, 3.538901], [2.268245, 4.633335, 5.719848], [5.193531, 8.037779, 3.516435], [3.684634, 7.266812, 5.776181], [5.181716, 2.974848, 3.511411], [5.28131, 9.711727, 5.811028], [6.678565, 5.473415, 3.478818], [5.2402, 4.71149, 5.841755], [8.095854, 8.036847, 3.536406], [6.627052, 7.096805, 5.788863], [1.178921, 5.915008, 19.78802], [6.853256, 8.254614, 17.515807], [3.964575, 4.937749, 19.794311], [2.251454, 4.652434, 17.484798], [0.844865, 8.867083, 19.76891], [6.435014, 11.228863, 17.518336], [3.423308, 7.830648, 19.795214], [1.784508, 7.535163, 17.481567], [6.150831, 6.655556, 19.770861], [4.515613, 6.496992, 17.482409], [3.043772, 10.792475, 19.781405], [-0.078525, 2.839257, 17.497995], [5.789164, 9.619549, 19.695753], [4.070944, 9.376998, 17.518746], [1.171196, 5.977289, 15.148594], [6.819133, 8.300002, 12.860208], [3.8929, 4.904131, 15.148479], [2.204601, 4.663548, 12.827878], [8.086381, 11.432015, 15.156125], [6.398361, 11.189831, 12.865213], [3.467064, 7.810441, 15.160766], [1.792567, 7.563838, 12.84988], [6.193176, 6.715281, 15.161194], [4.521028, 6.472418, 12.848676], [1.592733, 3.091392, 15.154545], [-0.096946, 2.844706, 12.862036], [5.780957, 9.619127, 15.18114], [4.09174, 9.376525, 12.861747], [1.128452, 6.036107, 10.486072], [6.795029, 8.375961, 8.199806], [3.906051, 4.903033, 10.494311], [2.187372, 4.676974, 8.311654], [8.085064, 11.448998, 10.525511], [4.920435, 3.489714, 8.260229], [3.470931, 7.775957, 10.521826], [1.831731, 7.640909, 8.230215], [6.205467, 6.731629, 10.534401], [4.562605, 6.447982, 8.21352], [1.54707, 3.061853, 10.510592], [7.142419, 5.435462, 8.184595], [5.730792, 9.617009, 10.536763], [4.021097, 9.358514, 8.219596]]}}, {"cell": "Σ7(0001) twist boundary with one Ta", "site": "in place of one Ti, 0.0 Å from site 6, with like sites only 2.92 Å apart, 12 neighbours at 2.85–2.95 Å and the next at 4.01", "energy_from_the_grain_eV": -0.071, "k_mesh": [5, 5, 1], "energy_eV": -217804.00453908523, "stress_GPa": [[0.4095, -0.0023, 0.053], [-0.0023, 0.3374, -0.0002], [0.053, -0.0002, -0.2008]], "total_site_moment_bohr_magnetons": 0.0, "start_made_by": "relaxation in the learned potential PET-MAD", "start_angstrom": {"symbols": ["Ti", "Ti", "Ti", "Ti", "Ti", "Ti", "Ti", "Ta", "Ti", "Ti", "Ti", "Ti", "Ti", "Ti", "Ti", "Ti", "Ti", "Ti", "Ti", "Ti", "Ti", "Ti", "Ti", "Ti", "Ti", "Ti", "Ti", "Ti", "Ti", "Ti", "Ti", "Ti", "Ti", "Ti", "Ti", "Ti", "Ti", "Ti", "Ti", "Ti", "Ti", "Ti", "Ti", "Ti", "Ti", "Ti", "Ti", "Ti", "Ti", "Ti", "Ti", "Ti", "Ti", "Ti", "Ti", "Ti", "Ti", "Ti", "Ti", "Ti", "Ti", "Ti", "Ti", "Ti", "Ti", "Ti", "Ti", "Ti", "Ti", "Ti", "Ti", "Ti", "Ti", "Ti", "Ti", "Ti", "Ti", "Ti", "Ti", "Ti", "Ti", "Ti", "Ti", "Ti"], "cell": [[7.33775, 2.541871, 0.0], [1.46755, 7.625613, 0.0], [-0.807153, 4.109358, 27.962689]], "positions": [[0.00874, 4.523547, 22.194664], [5.83734, 6.247176, 24.508543], [1.456528, 7.150143, 22.207476], [-0.025216, 6.200832, 24.475779], [2.841799, 9.544125, 22.17976], [1.385968, 8.777954, 24.510299], [2.782763, 4.520485, 22.207101], [2.879895, 11.276503, 24.50768], [4.375455, 6.980228, 22.206567], [2.870931, 6.205526, 24.49483], [5.818491, 9.598537, 22.292144], [4.294747, 8.740388, 24.467587], [7.221927, 12.202034, 22.190128], [5.797768, 11.345604, 24.472679], [-0.048654, 4.530918, 26.844551], [8.074342, 9.739708, 1.183429], [1.407318, 7.09266, 26.850867], [0.748432, 2.113391, 1.173181], [2.865751, 9.612794, 26.851519], [2.21762, 4.663518, 1.208623], [4.33743, 12.151875, 26.853197], [3.680987, 7.20328, 1.199422], [4.341742, 7.069512, 26.829629], [3.685863, 2.119867, 1.173854], [5.81632, 9.602692, 26.813229], [5.159626, 4.665027, 1.169569], [7.264863, 12.151593, 26.849045], [6.617222, 7.19029, 1.171456], [2.194833, 8.023895, 3.507603], [8.021821, 9.733536, 5.814611], [2.223468, 2.918551, 3.540304], [0.796641, 2.052893, 5.810511], [3.721854, 5.52485, 3.543649], [2.221152, 4.654135, 5.715312], [5.158831, 8.048079, 3.520302], [3.653333, 7.27184, 5.799513], [5.147197, 2.992352, 3.503858], [5.242491, 9.732916, 5.793783], [6.648915, 5.494708, 3.503947], [5.189414, 4.717085, 5.813739], [8.052698, 8.059949, 3.541288], [6.57426, 7.123321, 5.798362], [1.205355, 5.906235, 19.787164], [6.876987, 8.242838, 17.515474], [3.984708, 4.931947, 19.781967], [2.270854, 4.64718, 17.473115], [0.865329, 8.860251, 19.771549], [6.452281, 11.219004, 17.512615], [3.437173, 7.825063, 19.780494], [1.802166, 7.527478, 17.476203], [6.169041, 6.643757, 19.763052], [4.534777, 6.489099, 17.474867], [3.074783, 10.779605, 19.748841], [-0.06301, 2.827899, 17.486786], [5.814381, 9.606044, 19.692811], [4.09345, 9.36597, 17.511116], [1.196162, 5.968515, 15.142292], [6.844429, 8.289897, 12.861525], [3.917318, 4.894059, 15.142445], [2.23512, 4.648616, 12.824927], [8.11139, 11.42599, 15.145628], [6.426151, 11.17641, 12.86233], [3.490996, 7.800277, 15.154514], [1.820092, 7.553449, 12.850404], [6.22063, 6.70518, 15.153217], [4.549177, 6.457212, 12.848012], [1.615104, 3.081582, 15.138583], [-0.069796, 2.831928, 12.857566], [5.807034, 9.608688, 15.177868], [4.124007, 9.364314, 12.860662], [1.165977, 6.011886, 10.492321], [6.842405, 8.347873, 8.224229], [3.950543, 4.889704, 10.489766], [2.233613, 4.645089, 8.315022], [8.101013, 11.426812, 10.514732], [4.978746, 3.469704, 8.235169], [3.506273, 7.769384, 10.528626], [1.877255, 7.605211, 8.244638], [6.238192, 6.730766, 10.527981], [4.604326, 6.431415, 8.218934], [1.586352, 3.036033, 10.490164], [7.180042, 5.397386, 8.238116], [5.768827, 9.612092, 10.527492], [4.060316, 9.324445, 8.218146]]}, "relaxed_by_dft_angstrom": {"symbols": ["Ti", "Ti", "Ti", "Ti", "Ti", "Ti", "Ti", "Ta", "Ti", "Ti", "Ti", "Ti", "Ti", "Ti", "Ti", "Ti", "Ti", "Ti", "Ti", "Ti", "Ti", "Ti", "Ti", "Ti", "Ti", "Ti", "Ti", "Ti", "Ti", "Ti", "Ti", "Ti", "Ti", "Ti", "Ti", "Ti", "Ti", "Ti", "Ti", "Ti", "Ti", "Ti", "Ti", "Ti", "Ti", "Ti", "Ti", "Ti", "Ti", "Ti", "Ti", "Ti", "Ti", "Ti", "Ti", "Ti", "Ti", "Ti", "Ti", "Ti", "Ti", "Ti", "Ti", "Ti", "Ti", "Ti", "Ti", "Ti", "Ti", "Ti", "Ti", "Ti", "Ti", "Ti", "Ti", "Ti", "Ti", "Ti", "Ti", "Ti", "Ti", "Ti", "Ti", "Ti"], "cell": [[7.33775, 2.541871, 0.0], [1.46755, 7.625613, 0.0], [-0.807153, 4.109358, 27.962689]], "positions": [[0.010091, 4.533595, 22.177811], [5.828636, 6.247463, 24.510312], [1.445738, 7.140394, 22.222456], [-0.033998, 6.202925, 24.470919], [2.839603, 9.536613, 22.164726], [1.377239, 8.762414, 24.508327], [2.777949, 4.539686, 22.182094], [2.886082, 11.26502, 24.514719], [4.371484, 6.981491, 22.211483], [2.872907, 6.21094, 24.486891], [5.796109, 9.612085, 22.300433], [4.293824, 8.723094, 24.46854], [7.232041, 12.209771, 22.197616], [5.804286, 11.3584, 24.47283], [-0.048625, 4.532698, 26.845227], [8.074635, 9.730409, 1.183086], [1.406314, 7.0773, 26.843485], [0.74668, 2.114381, 1.172024], [2.868605, 9.602436, 26.859107], [2.218566, 4.652793, 1.206965], [4.343555, 12.152824, 26.854909], [3.68132, 7.199239, 1.195653], [4.345544, 7.065589, 26.831832], [3.684213, 2.121604, 1.171757], [5.804314, 9.613502, 26.79992], [5.169148, 4.663146, 1.168581], [7.285584, 12.157598, 26.839341], [6.62672, 7.18554, 1.167811], [2.193606, 8.025964, 3.50796], [8.021451, 9.733074, 5.816591], [2.223371, 2.916491, 3.540081], [0.793884, 2.054767, 5.816393], [3.720241, 5.523957, 3.54223], [2.22127, 4.655402, 5.718171], [5.162856, 8.047087, 3.522793], [3.654663, 7.278324, 5.791693], [5.145527, 2.992906, 3.501977], [5.244528, 9.728441, 5.793233], [6.649795, 5.495853, 3.503048], [5.184184, 4.718163, 5.813755], [8.055918, 8.058734, 3.53953], [6.571804, 7.126381, 5.792878], [1.207127, 5.909663, 19.795359], [6.878425, 8.244314, 17.516965], [3.987459, 4.923317, 19.779397], [2.273105, 4.651512, 17.471491], [0.867402, 8.857959, 19.776549], [6.45769, 11.214935, 17.513585], [3.44246, 7.82744, 19.785794], [1.804726, 7.529363, 17.480763], [6.162454, 6.642718, 19.767615], [4.538949, 6.488874, 17.474487], [3.062529, 10.789971, 19.759537], [-0.063351, 2.826279, 17.493224], [5.810382, 9.608373, 19.70072], [4.099426, 9.36972, 17.511624], [1.197178, 5.968651, 15.145802], [6.846419, 8.289125, 12.860003], [3.918582, 4.890075, 15.144367], [2.236083, 4.648814, 12.825793], [8.111454, 11.42306, 15.147776], [6.427222, 11.175749, 12.863076], [3.490778, 7.798163, 15.158401], [1.823589, 7.553808, 12.85072], [6.22214, 6.703839, 15.155644], [4.551768, 6.45744, 12.848457], [1.615482, 3.079493, 15.142644], [-0.069219, 2.833463, 12.858135], [5.807885, 9.605241, 15.180566], [4.125623, 9.363976, 12.860694], [1.166956, 6.012265, 10.492666], [6.84127, 8.349393, 8.217877], [3.949878, 4.888403, 10.492375], [2.231208, 4.646755, 8.315593], [8.100778, 11.427183, 10.510918], [4.978469, 3.473877, 8.236336], [3.506503, 7.767909, 10.527907], [1.874149, 7.614885, 8.23883], [6.237157, 6.73047, 10.527097], [4.59796, 6.432697, 8.218845], [1.586217, 3.036657, 10.49324], [7.17793, 5.398031, 8.240392], [5.769756, 9.612481, 10.527663], [4.05921, 9.32977, 8.216838]]}}, {"cell": "Σ7(0001) twist boundary with one Ta", "site": "in place of one Ti, 0.0 Å from site 7, with like sites only 2.86 Å apart, 12 neighbours at 2.89–2.94 Å and the next at 4.06", "energy_from_the_grain_eV": -0.027, "k_mesh": [5, 5, 1], "energy_eV": -217803.96022662544, "stress_GPa": [[0.4141, 0.0005, 0.0344], [0.0005, 0.411, -0.0069], [0.0344, -0.0069, -0.2364]], "total_site_moment_bohr_magnetons": 0.0, "start_made_by": "relaxation in the learned potential PET-MAD", "start_angstrom": {"symbols": ["Ti", "Ti", "Ti", "Ti", "Ti", "Ti", "Ti", "Ti", "Ti", "Ti", "Ti", "Ti", "Ti", "Ti", "Ti", "Ti", "Ti", "Ti", "Ti", "Ta", "Ti", "Ti", "Ti", "Ti", "Ti", "Ti", "Ti", "Ti", "Ti", "Ti", "Ti", "Ti", "Ti", "Ti", "Ti", "Ti", "Ti", "Ti", "Ti", "Ti", "Ti", "Ti", "Ti", "Ti", "Ti", "Ti", "Ti", "Ti", "Ti", "Ti", "Ti", "Ti", "Ti", "Ti", "Ti", "Ti", "Ti", "Ti", "Ti", "Ti", "Ti", "Ti", "Ti", "Ti", "Ti", "Ti", "Ti", "Ti", "Ti", "Ti", "Ti", "Ti", "Ti", "Ti", "Ti", "Ti", "Ti", "Ti", "Ti", "Ti", "Ti", "Ti", "Ti", "Ti"], "cell": [[7.33775, 2.541871, 0.0], [1.46755, 7.625613, 0.0], [-0.807153, 4.109358, 27.962689]], "positions": [[0.004802, 4.534511, 22.197881], [5.828757, 6.243222, 24.501404], [1.451972, 7.136799, 22.212382], [-0.031241, 6.212819, 24.466195], [2.838962, 9.547559, 22.188197], [1.373435, 8.775848, 24.488546], [2.783668, 4.5337, 22.210754], [2.879123, 11.27854, 24.503483], [4.376376, 6.987588, 22.210061], [2.866981, 6.220926, 24.492006], [5.805436, 9.613422, 22.290519], [4.302733, 8.739258, 24.463656], [7.231558, 12.212523, 22.191786], [5.798015, 11.350037, 24.468409], [-0.050096, 4.54362, 26.825263], [8.080586, 9.732665, 1.179314], [1.405322, 7.08387, 26.832919], [0.755109, 2.120324, 1.166208], [2.864071, 9.598361, 26.830522], [2.21727, 4.664087, 1.200628], [4.340909, 12.15401, 26.839166], [3.686613, 7.186275, 1.177465], [4.355475, 7.059852, 26.82527], [3.672136, 2.12295, 1.167435], [5.794399, 9.605913, 26.800619], [5.15183, 4.668045, 1.165013], [7.285212, 12.156803, 26.831028], [6.633026, 7.202471, 1.164357], [2.201363, 8.037022, 3.503416], [8.025687, 9.731265, 5.818369], [2.222865, 2.927859, 3.546815], [0.795564, 2.053224, 5.814845], [3.713903, 5.517875, 3.54778], [2.221665, 4.651378, 5.740138], [5.159186, 8.044303, 3.512926], [3.654023, 7.271294, 5.796579], [5.158812, 2.980983, 3.504022], [5.245143, 9.727822, 5.793737], [6.63681, 5.48824, 3.503638], [5.187164, 4.713222, 5.816461], [8.062957, 8.054433, 3.547577], [6.572103, 7.120323, 5.799888], [1.204733, 5.906488, 19.787017], [6.87542, 8.241881, 17.517892], [3.982745, 4.928084, 19.786134], [2.270595, 4.644089, 17.478025], [0.861511, 8.857545, 19.769333], [6.452856, 11.218775, 17.514561], [3.439343, 7.825672, 19.782428], [1.802964, 7.525836, 17.479412], [6.167998, 6.641659, 19.770629], [4.53454, 6.487735, 17.479993], [3.070953, 10.778407, 19.763237], [-0.062204, 2.82766, 17.492047], [5.812726, 9.606193, 19.690273], [4.090462, 9.366, 17.514927], [1.195762, 5.967405, 15.14613], [6.844502, 8.289213, 12.86513], [3.916844, 4.893581, 15.146148], [2.235621, 4.647826, 12.829474], [8.112143, 11.425224, 15.148709], [6.426656, 11.175099, 12.865943], [3.491653, 7.799077, 15.157879], [1.821039, 7.552782, 12.854103], [6.220421, 6.703787, 15.157524], [4.54989, 6.456572, 12.851633], [1.61488, 3.08083, 15.143449], [-0.069952, 2.831521, 12.861472], [5.806581, 9.607879, 15.180829], [4.124124, 9.363278, 12.864304], [1.165339, 6.012668, 10.498128], [6.843634, 8.347142, 8.225883], [3.953707, 4.889657, 10.495107], [2.234853, 4.644458, 8.329325], [8.101795, 11.425796, 10.518075], [4.980295, 3.468486, 8.237594], [3.507104, 7.767745, 10.530653], [1.878757, 7.604991, 8.246712], [6.239451, 6.730608, 10.530524], [4.60541, 6.431571, 8.219458], [1.586565, 3.033525, 10.496131], [7.18104, 5.396634, 8.241882], [5.768705, 9.611906, 10.529911], [4.061732, 9.324065, 8.220247]]}, "relaxed_by_dft_angstrom": {"symbols": ["Ti", "Ti", "Ti", "Ti", "Ti", "Ti", "Ti", "Ti", "Ti", "Ti", "Ti", "Ti", "Ti", "Ti", "Ti", "Ti", "Ti", "Ti", "Ti", "Ta", "Ti", "Ti", "Ti", "Ti", "Ti", "Ti", "Ti", "Ti", "Ti", "Ti", "Ti", "Ti", "Ti", "Ti", "Ti", "Ti", "Ti", "Ti", "Ti", "Ti", "Ti", "Ti", "Ti", "Ti", "Ti", "Ti", "Ti", "Ti", "Ti", "Ti", "Ti", "Ti", "Ti", "Ti", "Ti", "Ti", "Ti", "Ti", "Ti", "Ti", "Ti", "Ti", "Ti", "Ti", "Ti", "Ti", "Ti", "Ti", "Ti", "Ti", "Ti", "Ti", "Ti", "Ti", "Ti", "Ti", "Ti", "Ti", "Ti", "Ti", "Ti", "Ti", "Ti", "Ti"], "cell": [[7.33775, 2.541871, 0.0], [1.46755, 7.625613, 0.0], [-0.807153, 4.109358, 27.962689]], "positions": [[0.005379, 4.534403, 22.193711], [5.829782, 6.247715, 24.503367], [1.455173, 7.13935, 22.209309], [-0.029428, 6.207653, 24.466693], [2.842239, 9.552252, 22.184626], [1.376967, 8.77362, 24.495111], [2.781765, 4.538513, 22.211981], [2.878786, 11.280653, 24.503153], [4.372465, 6.991611, 22.215664], [2.874547, 6.219974, 24.486604], [5.807221, 9.614136, 22.288175], [4.310273, 8.739151, 24.46482], [7.227851, 12.214863, 22.186941], [5.798537, 11.343754, 24.469199], [-0.052353, 4.530343, 26.831504], [8.073915, 9.731819, 1.179437], [1.402636, 7.083324, 26.820933], [0.752489, 2.105195, 1.167285], [2.862657, 9.600025, 26.816594], [2.224567, 4.654726, 1.216023], [4.340669, 12.151318, 26.837684], [3.691298, 7.191864, 1.177967], [4.344938, 7.066945, 26.833127], [3.676699, 2.107953, 1.168351], [5.805185, 9.610149, 26.805693], [5.163779, 4.670294, 1.166237], [7.281907, 12.156072, 26.816768], [6.62519, 7.197575, 1.162674], [2.198175, 8.022982, 3.496739], [8.025054, 9.735484, 5.816227], [2.225122, 2.926452, 3.555259], [0.792589, 2.052905, 5.816117], [3.710911, 5.522166, 3.556528], [2.222445, 4.653624, 5.746082], [5.160925, 8.042715, 3.519194], [3.652338, 7.282966, 5.795368], [5.144489, 2.991894, 3.495482], [5.252814, 9.727626, 5.794751], [6.651741, 5.494605, 3.496013], [5.187585, 4.714995, 5.814916], [8.062852, 8.051327, 3.55651], [6.570483, 7.119046, 5.794429], [1.198127, 5.90886, 19.790697], [6.875401, 8.24209, 17.515327], [3.979337, 4.925605, 19.789591], [2.272253, 4.645147, 17.478203], [0.859749, 8.858237, 19.770927], [6.455312, 11.218019, 17.514094], [3.438425, 7.826141, 19.787654], [1.803688, 7.52502, 17.480692], [6.163048, 6.641076, 19.76944], [4.536909, 6.487278, 17.481439], [3.059042, 10.783768, 19.765648], [-0.061419, 2.827946, 17.49644], [5.806873, 9.609055, 19.6919], [4.092397, 9.367917, 17.51394], [1.197707, 5.965844, 15.147285], [6.846382, 8.288252, 12.86294], [3.918471, 4.889711, 15.147388], [2.237173, 4.647734, 12.828317], [8.112844, 11.420999, 15.149217], [6.428648, 11.173936, 12.866062], [3.492208, 7.796413, 15.159757], [1.825264, 7.553421, 12.852816], [6.220905, 6.70148, 15.157924], [4.552914, 6.456871, 12.851046], [1.615823, 3.078582, 15.144177], [-0.069584, 2.832978, 12.860906], [5.80769, 9.605191, 15.1817], [4.126505, 9.362524, 12.86338], [1.164984, 6.014816, 10.498305], [6.840824, 8.349949, 8.218645], [3.954612, 4.888514, 10.498441], [2.232084, 4.645979, 8.329625], [8.101821, 11.426482, 10.513683], [4.977648, 3.473631, 8.239195], [3.507464, 7.765469, 10.529308], [1.875063, 7.612694, 8.240722], [6.239645, 6.731017, 10.528649], [4.600579, 6.431711, 8.219515], [1.58562, 3.032109, 10.498646], [7.179838, 5.398202, 8.241993], [5.768724, 9.612634, 10.529036], [4.059223, 9.327248, 8.217022]]}}], "run_times": ["r²SCAN lattice constants in the DFT code (2 atoms): 86 s on 16 vCPUs (Intel Xeon).", "r²SCAN equation of state in the DFT code (2 atoms): 23 s on 16 vCPUs (Intel Xeon).", "vibrations with the learned potential PET-MAD (96 atoms): 45 s on 16 vCPUs (AMD EPYC).", "search for sites, and vibrations, with the learned potential PET-MAD, 4 runs (84 to 112 atoms): 63 to 402 s each on 16 vCPUs (AMD EPYC, Intel Xeon).", "r²SCAN relaxation, 14 runs (84 to 112 atoms): 31 to 1,017 s each on 16 vCPUs (AMD EPYC, Intel Xeon).", "search for the boundary's structure with the learned potential PET-MAD, 3 runs (84 to 112 atoms): 113 to 236 s each on 16 vCPUs (AMD EPYC, Intel Xeon)."]}